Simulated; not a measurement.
{"series": "the vacancy at site 63 in a stack of SiO₂ on relaxed Si₀.₅Ge₀.₅(001), and in stacks of the same bonding, by the channel's share of Ge", "what_changes": "the channel's share of Ge", "about": "These values are gathered from the members' own records, and the series may have further members that aren't given here. A pair of members is compared in the methods that have both. The methods disagree on it if two put it in opposite orders, each by more than any stated margin, and it's otherwise too close to tell if one is within that margin. Signs are counted likewise. A percentage is null where the mean size is within the margin. Agreement between methods doesn't show that they're right.", "quantities": [{"quantity": "the level +1/0, in eV over the valence edge that each member names", "methods_and_checks": [{"for": ["25%: a vacancy of Ge, 7.9 Å into the Si₀.₇₅Ge₀.₂₅ from interface 1, relaxed Si₀.₇₅Ge₀.₂₅(001) under SiO₂ (at Ge63, which was bonded to three Si and one Ge), from the valence edge of Si₀.₇₅Ge₀.₂₅"], "about": "Plane-wave PAW DFT, with waves that fade out about a cutoff of 510 eV and end at 561, the one k-point (¼, ¼, ¼) and 0.01 eV of Gaussian smearing. The meta-GGA r²SCAN and the screened hybrid HSE06 each relaxed all the atoms, at a fixed lattice. Each cell is a periodic stack of 200 to 350 atoms or so, and a charge's images are corrected for in a model of layered dielectrics. Each charge has the lowest form that a search found near that site with the charge kept at the defect. Where a level lies outside the stack's gap, one of its charges is only metastable, and may lie several eV over a form that gives its carrier to the bands. A layer's band edges are calculated apart, in the same functional on a k-mesh, and lined up by the potential at its inner atoms. They are the bulk material's, and lack a thin layer's confinement, though a monolayer's are those of the lone sheet. A crystal's have r²SCAN's shift from spin–orbit coupling, which nothing else has, and a glass's lie in the tails of its bands. Against 10 measured levels of dangling bonds at Si and SiC under SiO₂, HSE06 was 0.58 eV off on average (28% of the gap). That failed our check, as it did no better between like cases than predicting no change. On Si its +1/0 levels were on average 0.31 eV too low (28%), and its 0/−1 levels 0.13 eV too high (12%). On SiC those of a C adatom over a second-layer C, which may not be the measured centre, were 2.01 eV too high (62%). Against 46 measured levels of main-group defects in bulk crystals, placed in the middle of such stacks' channels, HSE06 gave a value for 43, and was 0.13 eV off on average (7% of the gap). That missed our marks, but beat predicting no change between like cases. Against 24 measured levels of transition metals placed likewise, HSE06 was 0.18 eV off on average (13% of the gap). That passed our check. Against 9 measured levels in insulators, which are less surely assigned, HSE06 gave a value for 7, and was 0.54 eV off on average (8% of the insulator's calculated gap), mostly too low. That missed our marks, but beat predicting no change between like cases. Against 36 measured valence offsets at insulators, HSE06 was 0.73 eV off on average (36% of their size), mostly too low. That missed our marks, but beat predicting no change between like cases. HSE06's isotropic hyperfine couplings were a median of 22% from 9 measured ones. That missed our marks, but beat predicting no change between like cases. On SiO₂ on relaxed Si₀.₇₅Ge₀.₂₅(001): The alloy's order has two planes of pure Si and two of half Ge in turn, which a trend with depth will follow."}, {"for": ["50%: a vacancy of Ge, 8.0 Å into the Si₀.₅Ge₀.₅ from interface 1, relaxed Si₀.₅Ge₀.₅(001) under SiO₂ (at Ge63, which was bonded to two Ge and two Si), from the valence edge of Si₀.₅Ge₀.₅"], "about": "Plane-wave PAW DFT, with waves that fade out about a cutoff of 510 eV and end at 561, the one k-point (¼, ¼, ¼) and 0.01 eV of Gaussian smearing. The meta-GGA r²SCAN and the screened hybrid HSE06 each relaxed all the atoms, at a fixed lattice. Each cell is a periodic stack of 200 to 350 atoms or so, and a charge's images are corrected for in a model of layered dielectrics. Each charge has the lowest form that a search found near that site with the charge kept at the defect. Where a level lies outside the stack's gap, one of its charges is only metastable, and may lie several eV over a form that gives its carrier to the bands. A layer's band edges are calculated apart, in the same functional on a k-mesh, and lined up by the potential at its inner atoms. They are the bulk material's, and lack a thin layer's confinement, though a monolayer's are those of the lone sheet. A crystal's have r²SCAN's shift from spin–orbit coupling, which nothing else has, and a glass's lie in the tails of its bands. Against 10 measured levels of dangling bonds at Si and SiC under SiO₂, HSE06 was 0.58 eV off on average (28% of the gap). That failed our check, as it did no better between like cases than predicting no change. On Si its +1/0 levels were on average 0.31 eV too low (28%), and its 0/−1 levels 0.13 eV too high (12%). On SiC those of a C adatom over a second-layer C, which may not be the measured centre, were 2.01 eV too high (62%). Against 46 measured levels of main-group defects in bulk crystals, placed in the middle of such stacks' channels, HSE06 gave a value for 43, and was 0.13 eV off on average (7% of the gap). That missed our marks, but beat predicting no change between like cases. Against 24 measured levels of transition metals placed likewise, HSE06 was 0.18 eV off on average (13% of the gap). That passed our check. Against 9 measured levels in insulators, which are less surely assigned, HSE06 gave a value for 7, and was 0.54 eV off on average (8% of the insulator's calculated gap), mostly too low. That missed our marks, but beat predicting no change between like cases. Against 36 measured valence offsets at insulators, HSE06 was 0.73 eV off on average (36% of their size), mostly too low. That missed our marks, but beat predicting no change between like cases. HSE06's isotropic hyperfine couplings were a median of 22% from 9 measured ones. That missed our marks, but beat predicting no change between like cases."}, {"for": ["75%: a vacancy of Ge, 8.0 Å into the Si₀.₂₅Ge₀.₇₅ from interface 1, relaxed Si₀.₂₅Ge₀.₇₅(001) under SiO₂ (at Ge63, which was bonded to three Ge and one Si), from the valence edge of Si₀.₂₅Ge₀.₇₅"], "about": "Plane-wave PAW DFT, with waves that fade out about a cutoff of 510 eV and end at 561, the one k-point (¼, ¼, ¼) and 0.01 eV of Gaussian smearing. The meta-GGA r²SCAN and the screened hybrid HSE06 each relaxed all the atoms, at a fixed lattice. Each cell is a periodic stack of 200 to 350 atoms or so, and a charge's images are corrected for in a model of layered dielectrics. Each charge has the lowest form that a search found near that site with the charge kept at the defect. Where a level lies outside the stack's gap, one of its charges is only metastable, and may lie several eV over a form that gives its carrier to the bands. A layer's band edges are calculated apart, in the same functional on a k-mesh, and lined up by the potential at its inner atoms. They are the bulk material's, and lack a thin layer's confinement, though a monolayer's are those of the lone sheet. A crystal's have r²SCAN's shift from spin–orbit coupling, which nothing else has, and a glass's lie in the tails of its bands. Against 10 measured levels of dangling bonds at Si and SiC under SiO₂, HSE06 was 0.58 eV off on average (28% of the gap). That failed our check, as it did no better between like cases than predicting no change. On Si its +1/0 levels were on average 0.31 eV too low (28%), and its 0/−1 levels 0.13 eV too high (12%). On SiC those of a C adatom over a second-layer C, which may not be the measured centre, were 2.01 eV too high (62%). Against 46 measured levels of main-group defects in bulk crystals, placed in the middle of such stacks' channels, HSE06 gave a value for 43, and was 0.13 eV off on average (7% of the gap). That missed our marks, but beat predicting no change between like cases. Against 24 measured levels of transition metals placed likewise, HSE06 was 0.18 eV off on average (13% of the gap). That passed our check. Against 9 measured levels in insulators, which are less surely assigned, HSE06 gave a value for 7, and was 0.54 eV off on average (8% of the insulator's calculated gap), mostly too low. That missed our marks, but beat predicting no change between like cases. Against 36 measured valence offsets at insulators, HSE06 was 0.73 eV off on average (36% of their size), mostly too low. That missed our marks, but beat predicting no change between like cases. HSE06's isotropic hyperfine couplings were a median of 22% from 9 measured ones. That missed our marks, but beat predicting no change between like cases. On SiO₂ on relaxed Si₀.₂₅Ge₀.₇₅(001): The alloy's order has two planes of pure Ge and two of half Ge in turn, which a trend with depth will follow."}], "members": [{"member": "25%: a vacancy of Ge, 7.9 Å into the Si₀.₇₅Ge₀.₂₅ from interface 1, relaxed Si₀.₇₅Ge₀.₂₅(001) under SiO₂ (at Ge63, which was bonded to three Si and one Ge), from the valence edge of Si₀.₇₅Ge₀.₂₅", "note": "A cell of twice the area moves HSE06's energy of charge −2 by +0.15 eV, so the values aren't converged to better than that.", "HSE06": 0.07, "TASK": -0.09, "r²SCAN": -0.05}, {"member": "50%: a vacancy of Ge, 8.0 Å into the Si₀.₅Ge₀.₅ from interface 1, relaxed Si₀.₅Ge₀.₅(001) under SiO₂ (at Ge63, which was bonded to two Ge and two Si), from the valence edge of Si₀.₅Ge₀.₅", "HISS": 0.08, "TASK": -0.3}, {"member": "75%: a vacancy of Ge, 8.0 Å into the Si₀.₂₅Ge₀.₇₅ from interface 1, relaxed Si₀.₂₅Ge₀.₇₅(001) under SiO₂ (at Ge63, which was bonded to three Ge and one Si), from the valence edge of Si₀.₂₅Ge₀.₇₅", "note": "A cell of twice the area moves HSE06's energy of charge +1 by +0.19 eV and −1 by +0.15 eV, so the values aren't converged to better than that.", "HSE06": -0.11, "HISS": 0.17, "TASK": -0.2}]}, {"quantity": "the level 0/−1, in eV over the valence edge that each member names", "methods_and_checks": [{"for": ["25%: a vacancy of Ge, 7.9 Å into the Si₀.₇₅Ge₀.₂₅ from interface 1, relaxed Si₀.₇₅Ge₀.₂₅(001) under SiO₂ (at Ge63, which was bonded to three Si and one Ge), from the valence edge of Si₀.₇₅Ge₀.₂₅"], "about": "Plane-wave PAW DFT, with waves that fade out about a cutoff of 510 eV and end at 561, the one k-point (¼, ¼, ¼) and 0.01 eV of Gaussian smearing. The meta-GGA r²SCAN and the screened hybrid HSE06 each relaxed all the atoms, at a fixed lattice. Each cell is a periodic stack of 200 to 350 atoms or so, and a charge's images are corrected for in a model of layered dielectrics. Each charge has the lowest form that a search found near that site with the charge kept at the defect. Where a level lies outside the stack's gap, one of its charges is only metastable, and may lie several eV over a form that gives its carrier to the bands. A layer's band edges are calculated apart, in the same functional on a k-mesh, and lined up by the potential at its inner atoms. They are the bulk material's, and lack a thin layer's confinement, though a monolayer's are those of the lone sheet. A crystal's have r²SCAN's shift from spin–orbit coupling, which nothing else has, and a glass's lie in the tails of its bands. Against 10 measured levels of dangling bonds at Si and SiC under SiO₂, HSE06 was 0.58 eV off on average (28% of the gap). That failed our check, as it did no better between like cases than predicting no change. On Si its +1/0 levels were on average 0.31 eV too low (28%), and its 0/−1 levels 0.13 eV too high (12%). On SiC those of a C adatom over a second-layer C, which may not be the measured centre, were 2.01 eV too high (62%). Against 46 measured levels of main-group defects in bulk crystals, placed in the middle of such stacks' channels, HSE06 gave a value for 43, and was 0.13 eV off on average (7% of the gap). That missed our marks, but beat predicting no change between like cases. Against 24 measured levels of transition metals placed likewise, HSE06 was 0.18 eV off on average (13% of the gap). That passed our check. Against 9 measured levels in insulators, which are less surely assigned, HSE06 gave a value for 7, and was 0.54 eV off on average (8% of the insulator's calculated gap), mostly too low. That missed our marks, but beat predicting no change between like cases. Against 36 measured valence offsets at insulators, HSE06 was 0.73 eV off on average (36% of their size), mostly too low. That missed our marks, but beat predicting no change between like cases. HSE06's isotropic hyperfine couplings were a median of 22% from 9 measured ones. That missed our marks, but beat predicting no change between like cases. On SiO₂ on relaxed Si₀.₇₅Ge₀.₂₅(001): The alloy's order has two planes of pure Si and two of half Ge in turn, which a trend with depth will follow."}, {"for": ["50%: a vacancy of Ge, 8.0 Å into the Si₀.₅Ge₀.₅ from interface 1, relaxed Si₀.₅Ge₀.₅(001) under SiO₂ (at Ge63, which was bonded to two Ge and two Si), from the valence edge of Si₀.₅Ge₀.₅"], "about": "Plane-wave PAW DFT, with waves that fade out about a cutoff of 510 eV and end at 561, the one k-point (¼, ¼, ¼) and 0.01 eV of Gaussian smearing. The meta-GGA r²SCAN and the screened hybrid HSE06 each relaxed all the atoms, at a fixed lattice. Each cell is a periodic stack of 200 to 350 atoms or so, and a charge's images are corrected for in a model of layered dielectrics. Each charge has the lowest form that a search found near that site with the charge kept at the defect. Where a level lies outside the stack's gap, one of its charges is only metastable, and may lie several eV over a form that gives its carrier to the bands. A layer's band edges are calculated apart, in the same functional on a k-mesh, and lined up by the potential at its inner atoms. They are the bulk material's, and lack a thin layer's confinement, though a monolayer's are those of the lone sheet. A crystal's have r²SCAN's shift from spin–orbit coupling, which nothing else has, and a glass's lie in the tails of its bands. Against 10 measured levels of dangling bonds at Si and SiC under SiO₂, HSE06 was 0.58 eV off on average (28% of the gap). That failed our check, as it did no better between like cases than predicting no change. On Si its +1/0 levels were on average 0.31 eV too low (28%), and its 0/−1 levels 0.13 eV too high (12%). On SiC those of a C adatom over a second-layer C, which may not be the measured centre, were 2.01 eV too high (62%). Against 46 measured levels of main-group defects in bulk crystals, placed in the middle of such stacks' channels, HSE06 gave a value for 43, and was 0.13 eV off on average (7% of the gap). That missed our marks, but beat predicting no change between like cases. Against 24 measured levels of transition metals placed likewise, HSE06 was 0.18 eV off on average (13% of the gap). That passed our check. Against 9 measured levels in insulators, which are less surely assigned, HSE06 gave a value for 7, and was 0.54 eV off on average (8% of the insulator's calculated gap), mostly too low. That missed our marks, but beat predicting no change between like cases. Against 36 measured valence offsets at insulators, HSE06 was 0.73 eV off on average (36% of their size), mostly too low. That missed our marks, but beat predicting no change between like cases. HSE06's isotropic hyperfine couplings were a median of 22% from 9 measured ones. That missed our marks, but beat predicting no change between like cases."}, {"for": ["75%: a vacancy of Ge, 8.0 Å into the Si₀.₂₅Ge₀.₇₅ from interface 1, relaxed Si₀.₂₅Ge₀.₇₅(001) under SiO₂ (at Ge63, which was bonded to three Ge and one Si), from the valence edge of Si₀.₂₅Ge₀.₇₅"], "about": "Plane-wave PAW DFT, with waves that fade out about a cutoff of 510 eV and end at 561, the one k-point (¼, ¼, ¼) and 0.01 eV of Gaussian smearing. The meta-GGA r²SCAN and the screened hybrid HSE06 each relaxed all the atoms, at a fixed lattice. Each cell is a periodic stack of 200 to 350 atoms or so, and a charge's images are corrected for in a model of layered dielectrics. Each charge has the lowest form that a search found near that site with the charge kept at the defect. Where a level lies outside the stack's gap, one of its charges is only metastable, and may lie several eV over a form that gives its carrier to the bands. A layer's band edges are calculated apart, in the same functional on a k-mesh, and lined up by the potential at its inner atoms. They are the bulk material's, and lack a thin layer's confinement, though a monolayer's are those of the lone sheet. A crystal's have r²SCAN's shift from spin–orbit coupling, which nothing else has, and a glass's lie in the tails of its bands. Against 10 measured levels of dangling bonds at Si and SiC under SiO₂, HSE06 was 0.58 eV off on average (28% of the gap). That failed our check, as it did no better between like cases than predicting no change. On Si its +1/0 levels were on average 0.31 eV too low (28%), and its 0/−1 levels 0.13 eV too high (12%). On SiC those of a C adatom over a second-layer C, which may not be the measured centre, were 2.01 eV too high (62%). Against 46 measured levels of main-group defects in bulk crystals, placed in the middle of such stacks' channels, HSE06 gave a value for 43, and was 0.13 eV off on average (7% of the gap). That missed our marks, but beat predicting no change between like cases. Against 24 measured levels of transition metals placed likewise, HSE06 was 0.18 eV off on average (13% of the gap). That passed our check. Against 9 measured levels in insulators, which are less surely assigned, HSE06 gave a value for 7, and was 0.54 eV off on average (8% of the insulator's calculated gap), mostly too low. That missed our marks, but beat predicting no change between like cases. Against 36 measured valence offsets at insulators, HSE06 was 0.73 eV off on average (36% of their size), mostly too low. That missed our marks, but beat predicting no change between like cases. HSE06's isotropic hyperfine couplings were a median of 22% from 9 measured ones. That missed our marks, but beat predicting no change between like cases. On SiO₂ on relaxed Si₀.₂₅Ge₀.₇₅(001): The alloy's order has two planes of pure Ge and two of half Ge in turn, which a trend with depth will follow."}], "members": [{"member": "25%: a vacancy of Ge, 7.9 Å into the Si₀.₇₅Ge₀.₂₅ from interface 1, relaxed Si₀.₇₅Ge₀.₂₅(001) under SiO₂ (at Ge63, which was bonded to three Si and one Ge), from the valence edge of Si₀.₇₅Ge₀.₂₅", "note": "A cell of twice the area moves HSE06's energy of charge −2 by +0.15 eV, so the values aren't converged to better than that."}, {"member": "50%: a vacancy of Ge, 8.0 Å into the Si₀.₅Ge₀.₅ from interface 1, relaxed Si₀.₅Ge₀.₅(001) under SiO₂ (at Ge63, which was bonded to two Ge and two Si), from the valence edge of Si₀.₅Ge₀.₅", "r²SCAN": 0.1}, {"member": "75%: a vacancy of Ge, 8.0 Å into the Si₀.₂₅Ge₀.₇₅ from interface 1, relaxed Si₀.₂₅Ge₀.₇₅(001) under SiO₂ (at Ge63, which was bonded to three Ge and one Si), from the valence edge of Si₀.₂₅Ge₀.₇₅", "note": "A cell of twice the area moves HSE06's energy of charge +1 by +0.19 eV and −1 by +0.15 eV, so the values aren't converged to better than that.", "HSE06": 0.12, "HISS": 0.27, "TASK": 0.01, "r²SCAN": 0.0}]}, {"quantity": "the level −1/−2, in eV over the valence edge that each member names", "methods_and_checks": [{"for": ["25%: a vacancy of Ge, 7.9 Å into the Si₀.₇₅Ge₀.₂₅ from interface 1, relaxed Si₀.₇₅Ge₀.₂₅(001) under SiO₂ (at Ge63, which was bonded to three Si and one Ge), from the valence edge of Si₀.₇₅Ge₀.₂₅"], "about": "Plane-wave PAW DFT, with waves that fade out about a cutoff of 510 eV and end at 561, the one k-point (¼, ¼, ¼) and 0.01 eV of Gaussian smearing. The meta-GGA r²SCAN and the screened hybrid HSE06 each relaxed all the atoms, at a fixed lattice. Each cell is a periodic stack of 200 to 350 atoms or so, and a charge's images are corrected for in a model of layered dielectrics. Each charge has the lowest form that a search found near that site with the charge kept at the defect. Where a level lies outside the stack's gap, one of its charges is only metastable, and may lie several eV over a form that gives its carrier to the bands. A layer's band edges are calculated apart, in the same functional on a k-mesh, and lined up by the potential at its inner atoms. They are the bulk material's, and lack a thin layer's confinement, though a monolayer's are those of the lone sheet. A crystal's have r²SCAN's shift from spin–orbit coupling, which nothing else has, and a glass's lie in the tails of its bands. Against 10 measured levels of dangling bonds at Si and SiC under SiO₂, HSE06 was 0.58 eV off on average (28% of the gap). That failed our check, as it did no better between like cases than predicting no change. On Si its +1/0 levels were on average 0.31 eV too low (28%), and its 0/−1 levels 0.13 eV too high (12%). On SiC those of a C adatom over a second-layer C, which may not be the measured centre, were 2.01 eV too high (62%). Against 46 measured levels of main-group defects in bulk crystals, placed in the middle of such stacks' channels, HSE06 gave a value for 43, and was 0.13 eV off on average (7% of the gap). That missed our marks, but beat predicting no change between like cases. Against 24 measured levels of transition metals placed likewise, HSE06 was 0.18 eV off on average (13% of the gap). That passed our check. Against 9 measured levels in insulators, which are less surely assigned, HSE06 gave a value for 7, and was 0.54 eV off on average (8% of the insulator's calculated gap), mostly too low. That missed our marks, but beat predicting no change between like cases. Against 36 measured valence offsets at insulators, HSE06 was 0.73 eV off on average (36% of their size), mostly too low. That missed our marks, but beat predicting no change between like cases. HSE06's isotropic hyperfine couplings were a median of 22% from 9 measured ones. That missed our marks, but beat predicting no change between like cases. On SiO₂ on relaxed Si₀.₇₅Ge₀.₂₅(001): The alloy's order has two planes of pure Si and two of half Ge in turn, which a trend with depth will follow."}, {"for": ["50%: a vacancy of Ge, 8.0 Å into the Si₀.₅Ge₀.₅ from interface 1, relaxed Si₀.₅Ge₀.₅(001) under SiO₂ (at Ge63, which was bonded to two Ge and two Si), from the valence edge of Si₀.₅Ge₀.₅"], "about": "Plane-wave PAW DFT, with waves that fade out about a cutoff of 510 eV and end at 561, the one k-point (¼, ¼, ¼) and 0.01 eV of Gaussian smearing. The meta-GGA r²SCAN and the screened hybrid HSE06 each relaxed all the atoms, at a fixed lattice. Each cell is a periodic stack of 200 to 350 atoms or so, and a charge's images are corrected for in a model of layered dielectrics. Each charge has the lowest form that a search found near that site with the charge kept at the defect. Where a level lies outside the stack's gap, one of its charges is only metastable, and may lie several eV over a form that gives its carrier to the bands. A layer's band edges are calculated apart, in the same functional on a k-mesh, and lined up by the potential at its inner atoms. They are the bulk material's, and lack a thin layer's confinement, though a monolayer's are those of the lone sheet. A crystal's have r²SCAN's shift from spin–orbit coupling, which nothing else has, and a glass's lie in the tails of its bands. Against 10 measured levels of dangling bonds at Si and SiC under SiO₂, HSE06 was 0.58 eV off on average (28% of the gap). That failed our check, as it did no better between like cases than predicting no change. On Si its +1/0 levels were on average 0.31 eV too low (28%), and its 0/−1 levels 0.13 eV too high (12%). On SiC those of a C adatom over a second-layer C, which may not be the measured centre, were 2.01 eV too high (62%). Against 46 measured levels of main-group defects in bulk crystals, placed in the middle of such stacks' channels, HSE06 gave a value for 43, and was 0.13 eV off on average (7% of the gap). That missed our marks, but beat predicting no change between like cases. Against 24 measured levels of transition metals placed likewise, HSE06 was 0.18 eV off on average (13% of the gap). That passed our check. Against 9 measured levels in insulators, which are less surely assigned, HSE06 gave a value for 7, and was 0.54 eV off on average (8% of the insulator's calculated gap), mostly too low. That missed our marks, but beat predicting no change between like cases. Against 36 measured valence offsets at insulators, HSE06 was 0.73 eV off on average (36% of their size), mostly too low. That missed our marks, but beat predicting no change between like cases. HSE06's isotropic hyperfine couplings were a median of 22% from 9 measured ones. That missed our marks, but beat predicting no change between like cases."}, {"for": ["75%: a vacancy of Ge, 8.0 Å into the Si₀.₂₅Ge₀.₇₅ from interface 1, relaxed Si₀.₂₅Ge₀.₇₅(001) under SiO₂ (at Ge63, which was bonded to three Ge and one Si), from the valence edge of Si₀.₂₅Ge₀.₇₅"], "about": "Plane-wave PAW DFT, with waves that fade out about a cutoff of 510 eV and end at 561, the one k-point (¼, ¼, ¼) and 0.01 eV of Gaussian smearing. The meta-GGA r²SCAN and the screened hybrid HSE06 each relaxed all the atoms, at a fixed lattice. Each cell is a periodic stack of 200 to 350 atoms or so, and a charge's images are corrected for in a model of layered dielectrics. Each charge has the lowest form that a search found near that site with the charge kept at the defect. Where a level lies outside the stack's gap, one of its charges is only metastable, and may lie several eV over a form that gives its carrier to the bands. A layer's band edges are calculated apart, in the same functional on a k-mesh, and lined up by the potential at its inner atoms. They are the bulk material's, and lack a thin layer's confinement, though a monolayer's are those of the lone sheet. A crystal's have r²SCAN's shift from spin–orbit coupling, which nothing else has, and a glass's lie in the tails of its bands. Against 10 measured levels of dangling bonds at Si and SiC under SiO₂, HSE06 was 0.58 eV off on average (28% of the gap). That failed our check, as it did no better between like cases than predicting no change. On Si its +1/0 levels were on average 0.31 eV too low (28%), and its 0/−1 levels 0.13 eV too high (12%). On SiC those of a C adatom over a second-layer C, which may not be the measured centre, were 2.01 eV too high (62%). Against 46 measured levels of main-group defects in bulk crystals, placed in the middle of such stacks' channels, HSE06 gave a value for 43, and was 0.13 eV off on average (7% of the gap). That missed our marks, but beat predicting no change between like cases. Against 24 measured levels of transition metals placed likewise, HSE06 was 0.18 eV off on average (13% of the gap). That passed our check. Against 9 measured levels in insulators, which are less surely assigned, HSE06 gave a value for 7, and was 0.54 eV off on average (8% of the insulator's calculated gap), mostly too low. That missed our marks, but beat predicting no change between like cases. Against 36 measured valence offsets at insulators, HSE06 was 0.73 eV off on average (36% of their size), mostly too low. That missed our marks, but beat predicting no change between like cases. HSE06's isotropic hyperfine couplings were a median of 22% from 9 measured ones. That missed our marks, but beat predicting no change between like cases. On SiO₂ on relaxed Si₀.₂₅Ge₀.₇₅(001): The alloy's order has two planes of pure Ge and two of half Ge in turn, which a trend with depth will follow."}], "members": [{"member": "25%: a vacancy of Ge, 7.9 Å into the Si₀.₇₅Ge₀.₂₅ from interface 1, relaxed Si₀.₇₅Ge₀.₂₅(001) under SiO₂ (at Ge63, which was bonded to three Si and one Ge), from the valence edge of Si₀.₇₅Ge₀.₂₅", "note": "A cell of twice the area moves HSE06's energy of charge −2 by +0.15 eV, so the values aren't converged to better than that.", "HSE06": 0.8, "HISS": 1.18, "TASK": 0.69, "r²SCAN": 0.6}, {"member": "50%: a vacancy of Ge, 8.0 Å into the Si₀.₅Ge₀.₅ from interface 1, relaxed Si₀.₅Ge₀.₅(001) under SiO₂ (at Ge63, which was bonded to two Ge and two Si), from the valence edge of Si₀.₅Ge₀.₅", "HSE06": 0.71, "HISS": 1.05, "TASK": 0.7, "r²SCAN": 0.52}, {"member": "75%: a vacancy of Ge, 8.0 Å into the Si₀.₂₅Ge₀.₇₅ from interface 1, relaxed Si₀.₂₅Ge₀.₇₅(001) under SiO₂ (at Ge63, which was bonded to three Ge and one Si), from the valence edge of Si₀.₂₅Ge₀.₇₅", "note": "A cell of twice the area moves HSE06's energy of charge +1 by +0.19 eV and −1 by +0.15 eV, so the values aren't converged to better than that.", "HSE06": 0.49, "HISS": 0.78, "TASK": 0.47, "r²SCAN": 0.31}], "agreement": {"margin": 0.05, "HISS against HSE06": {"on_each_member's_sign": {"agree": 3, "disagree": 0}, "on_each_pair's_order": {"agree": 3, "disagree": 0}, "mean_difference": 0.337, "mean_absolute_difference_as_percent_of_the_mean_size": 50.5, "mean_absolute_difference_in_changes_between_members_as_percent_of_their_mean_size": 29.0}, "TASK against HSE06": {"on_each_member's_sign": {"agree": 3, "disagree": 0}, "on_each_pair's_order": {"agree": 2, "disagree": 0, "too_close_to_tell": 1}, "mean_difference": -0.0467, "mean_absolute_difference_as_percent_of_the_mean_size": 7.0, "mean_absolute_difference_in_changes_between_members_as_percent_of_their_mean_size": 32.3}, "r²SCAN against HSE06": {"on_each_member's_sign": {"agree": 3, "disagree": 0}, "on_each_pair's_order": {"agree": 3, "disagree": 0}, "mean_absolute_difference_as_percent_of_the_mean_size": 28.5, "mean_absolute_difference_in_changes_between_members_as_percent_of_their_mean_size": 6.5}}}, {"quantity": "the level −2/−3, in eV over the valence edge that each member names", "methods_and_checks": [{"for": ["25%: a vacancy of Ge, 7.9 Å into the Si₀.₇₅Ge₀.₂₅ from interface 1, relaxed Si₀.₇₅Ge₀.₂₅(001) under SiO₂ (at Ge63, which was bonded to three Si and one Ge), from the valence edge of Si₀.₇₅Ge₀.₂₅"], "about": "Plane-wave PAW DFT, with waves that fade out about a cutoff of 510 eV and end at 561, the one k-point (¼, ¼, ¼) and 0.01 eV of Gaussian smearing. The meta-GGA r²SCAN and the screened hybrid HSE06 each relaxed all the atoms, at a fixed lattice. Each cell is a periodic stack of 200 to 350 atoms or so, and a charge's images are corrected for in a model of layered dielectrics. Each charge has the lowest form that a search found near that site with the charge kept at the defect. Where a level lies outside the stack's gap, one of its charges is only metastable, and may lie several eV over a form that gives its carrier to the bands. A layer's band edges are calculated apart, in the same functional on a k-mesh, and lined up by the potential at its inner atoms. They are the bulk material's, and lack a thin layer's confinement, though a monolayer's are those of the lone sheet. A crystal's have r²SCAN's shift from spin–orbit coupling, which nothing else has, and a glass's lie in the tails of its bands. Against 10 measured levels of dangling bonds at Si and SiC under SiO₂, HSE06 was 0.58 eV off on average (28% of the gap). That failed our check, as it did no better between like cases than predicting no change. On Si its +1/0 levels were on average 0.31 eV too low (28%), and its 0/−1 levels 0.13 eV too high (12%). On SiC those of a C adatom over a second-layer C, which may not be the measured centre, were 2.01 eV too high (62%). Against 46 measured levels of main-group defects in bulk crystals, placed in the middle of such stacks' channels, HSE06 gave a value for 43, and was 0.13 eV off on average (7% of the gap). That missed our marks, but beat predicting no change between like cases. Against 24 measured levels of transition metals placed likewise, HSE06 was 0.18 eV off on average (13% of the gap). That passed our check. Against 9 measured levels in insulators, which are less surely assigned, HSE06 gave a value for 7, and was 0.54 eV off on average (8% of the insulator's calculated gap), mostly too low. That missed our marks, but beat predicting no change between like cases. Against 36 measured valence offsets at insulators, HSE06 was 0.73 eV off on average (36% of their size), mostly too low. That missed our marks, but beat predicting no change between like cases. HSE06's isotropic hyperfine couplings were a median of 22% from 9 measured ones. That missed our marks, but beat predicting no change between like cases. On SiO₂ on relaxed Si₀.₇₅Ge₀.₂₅(001): The alloy's order has two planes of pure Si and two of half Ge in turn, which a trend with depth will follow."}, {"for": ["50%: a vacancy of Ge, 8.0 Å into the Si₀.₅Ge₀.₅ from interface 1, relaxed Si₀.₅Ge₀.₅(001) under SiO₂ (at Ge63, which was bonded to two Ge and two Si), from the valence edge of Si₀.₅Ge₀.₅"], "about": "Plane-wave PAW DFT, with waves that fade out about a cutoff of 510 eV and end at 561, the one k-point (¼, ¼, ¼) and 0.01 eV of Gaussian smearing. The meta-GGA r²SCAN and the screened hybrid HSE06 each relaxed all the atoms, at a fixed lattice. Each cell is a periodic stack of 200 to 350 atoms or so, and a charge's images are corrected for in a model of layered dielectrics. Each charge has the lowest form that a search found near that site with the charge kept at the defect. Where a level lies outside the stack's gap, one of its charges is only metastable, and may lie several eV over a form that gives its carrier to the bands. A layer's band edges are calculated apart, in the same functional on a k-mesh, and lined up by the potential at its inner atoms. They are the bulk material's, and lack a thin layer's confinement, though a monolayer's are those of the lone sheet. A crystal's have r²SCAN's shift from spin–orbit coupling, which nothing else has, and a glass's lie in the tails of its bands. Against 10 measured levels of dangling bonds at Si and SiC under SiO₂, HSE06 was 0.58 eV off on average (28% of the gap). That failed our check, as it did no better between like cases than predicting no change. On Si its +1/0 levels were on average 0.31 eV too low (28%), and its 0/−1 levels 0.13 eV too high (12%). On SiC those of a C adatom over a second-layer C, which may not be the measured centre, were 2.01 eV too high (62%). Against 46 measured levels of main-group defects in bulk crystals, placed in the middle of such stacks' channels, HSE06 gave a value for 43, and was 0.13 eV off on average (7% of the gap). That missed our marks, but beat predicting no change between like cases. Against 24 measured levels of transition metals placed likewise, HSE06 was 0.18 eV off on average (13% of the gap). That passed our check. Against 9 measured levels in insulators, which are less surely assigned, HSE06 gave a value for 7, and was 0.54 eV off on average (8% of the insulator's calculated gap), mostly too low. That missed our marks, but beat predicting no change between like cases. Against 36 measured valence offsets at insulators, HSE06 was 0.73 eV off on average (36% of their size), mostly too low. That missed our marks, but beat predicting no change between like cases. HSE06's isotropic hyperfine couplings were a median of 22% from 9 measured ones. That missed our marks, but beat predicting no change between like cases."}, {"for": ["75%: a vacancy of Ge, 8.0 Å into the Si₀.₂₅Ge₀.₇₅ from interface 1, relaxed Si₀.₂₅Ge₀.₇₅(001) under SiO₂ (at Ge63, which was bonded to three Ge and one Si), from the valence edge of Si₀.₂₅Ge₀.₇₅"], "about": "Plane-wave PAW DFT, with waves that fade out about a cutoff of 510 eV and end at 561, the one k-point (¼, ¼, ¼) and 0.01 eV of Gaussian smearing. The meta-GGA r²SCAN and the screened hybrid HSE06 each relaxed all the atoms, at a fixed lattice. Each cell is a periodic stack of 200 to 350 atoms or so, and a charge's images are corrected for in a model of layered dielectrics. Each charge has the lowest form that a search found near that site with the charge kept at the defect. Where a level lies outside the stack's gap, one of its charges is only metastable, and may lie several eV over a form that gives its carrier to the bands. A layer's band edges are calculated apart, in the same functional on a k-mesh, and lined up by the potential at its inner atoms. They are the bulk material's, and lack a thin layer's confinement, though a monolayer's are those of the lone sheet. A crystal's have r²SCAN's shift from spin–orbit coupling, which nothing else has, and a glass's lie in the tails of its bands. Against 10 measured levels of dangling bonds at Si and SiC under SiO₂, HSE06 was 0.58 eV off on average (28% of the gap). That failed our check, as it did no better between like cases than predicting no change. On Si its +1/0 levels were on average 0.31 eV too low (28%), and its 0/−1 levels 0.13 eV too high (12%). On SiC those of a C adatom over a second-layer C, which may not be the measured centre, were 2.01 eV too high (62%). Against 46 measured levels of main-group defects in bulk crystals, placed in the middle of such stacks' channels, HSE06 gave a value for 43, and was 0.13 eV off on average (7% of the gap). That missed our marks, but beat predicting no change between like cases. Against 24 measured levels of transition metals placed likewise, HSE06 was 0.18 eV off on average (13% of the gap). That passed our check. Against 9 measured levels in insulators, which are less surely assigned, HSE06 gave a value for 7, and was 0.54 eV off on average (8% of the insulator's calculated gap), mostly too low. That missed our marks, but beat predicting no change between like cases. Against 36 measured valence offsets at insulators, HSE06 was 0.73 eV off on average (36% of their size), mostly too low. That missed our marks, but beat predicting no change between like cases. HSE06's isotropic hyperfine couplings were a median of 22% from 9 measured ones. That missed our marks, but beat predicting no change between like cases. On SiO₂ on relaxed Si₀.₂₅Ge₀.₇₅(001): The alloy's order has two planes of pure Ge and two of half Ge in turn, which a trend with depth will follow."}], "members": [{"member": "25%: a vacancy of Ge, 7.9 Å into the Si₀.₇₅Ge₀.₂₅ from interface 1, relaxed Si₀.₇₅Ge₀.₂₅(001) under SiO₂ (at Ge63, which was bonded to three Si and one Ge), from the valence edge of Si₀.₇₅Ge₀.₂₅", "note": "A cell of twice the area moves HSE06's energy of charge −2 by +0.15 eV, so the values aren't converged to better than that.", "HSE06": 1.39, "HISS": 1.64, "TASK": 1.46, "r²SCAN": 1.09}, {"member": "50%: a vacancy of Ge, 8.0 Å into the Si₀.₅Ge₀.₅ from interface 1, relaxed Si₀.₅Ge₀.₅(001) under SiO₂ (at Ge63, which was bonded to two Ge and two Si), from the valence edge of Si₀.₅Ge₀.₅", "HSE06": 1.09, "HISS": 1.36, "TASK": 1.07, "r²SCAN": 0.82}, {"member": "75%: a vacancy of Ge, 8.0 Å into the Si₀.₂₅Ge₀.₇₅ from interface 1, relaxed Si₀.₂₅Ge₀.₇₅(001) under SiO₂ (at Ge63, which was bonded to three Ge and one Si), from the valence edge of Si₀.₂₅Ge₀.₇₅", "note": "A cell of twice the area moves HSE06's energy of charge +1 by +0.19 eV and −1 by +0.15 eV, so the values aren't converged to better than that.", "HSE06": 0.92, "HISS": 1.16, "TASK": 0.95, "r²SCAN": 0.68}], "agreement": {"margin": 0.05, "HISS against HSE06": {"on_each_member's_sign": {"agree": 3, "disagree": 0}, "on_each_pair's_order": {"agree": 3, "disagree": 0}, "mean_difference": 0.253, "mean_absolute_difference_as_percent_of_the_mean_size": 22.4, "mean_absolute_difference_in_changes_between_members_as_percent_of_their_mean_size": 6.4}, "TASK against HSE06": {"on_each_member's_sign": {"agree": 3, "disagree": 0}, "on_each_pair's_order": {"agree": 3, "disagree": 0}, "mean_difference": 0.0267, "mean_absolute_difference_as_percent_of_the_mean_size": 3.5, "mean_absolute_difference_in_changes_between_members_as_percent_of_their_mean_size": 19.1}, "r²SCAN against HSE06": {"on_each_member's_sign": {"agree": 3, "disagree": 0}, "on_each_pair's_order": {"agree": 3, "disagree": 0}, "mean_difference": -0.27, "mean_absolute_difference_as_percent_of_the_mean_size": 23.8, "mean_absolute_difference_in_changes_between_members_as_percent_of_their_mean_size": 12.8}}}, {"quantity": "the formation energy of charge +1, in eV, with atoms exchanged with their elements and the Fermi level at the valence edge that each member names", "methods_and_checks": [{"for": ["25%: a vacancy of Ge, 7.9 Å into the Si₀.₇₅Ge₀.₂₅ from interface 1, relaxed Si₀.₇₅Ge₀.₂₅(001) under SiO₂ (at Ge63, which was bonded to three Si and one Ge), from the valence edge of Si₀.₇₅Ge₀.₂₅"], "about": "Plane-wave PAW DFT, with waves that fade out about a cutoff of 510 eV and end at 561, the one k-point (¼, ¼, ¼) and 0.01 eV of Gaussian smearing. The meta-GGA r²SCAN and the screened hybrid HSE06 each relaxed all the atoms, at a fixed lattice. Each cell is a periodic stack of 200 to 350 atoms or so, and a charge's images are corrected for in a model of layered dielectrics. Each charge has the lowest form that a search found near that site with the charge kept at the defect. Where a level lies outside the stack's gap, one of its charges is only metastable, and may lie several eV over a form that gives its carrier to the bands. A layer's band edges are calculated apart, in the same functional on a k-mesh, and lined up by the potential at its inner atoms. They are the bulk material's, and lack a thin layer's confinement, though a monolayer's are those of the lone sheet. A crystal's have r²SCAN's shift from spin–orbit coupling, which nothing else has, and a glass's lie in the tails of its bands. Against 10 measured levels of dangling bonds at Si and SiC under SiO₂, HSE06 was 0.58 eV off on average (28% of the gap). That failed our check, as it did no better between like cases than predicting no change. On Si its +1/0 levels were on average 0.31 eV too low (28%), and its 0/−1 levels 0.13 eV too high (12%). On SiC those of a C adatom over a second-layer C, which may not be the measured centre, were 2.01 eV too high (62%). Against 46 measured levels of main-group defects in bulk crystals, placed in the middle of such stacks' channels, HSE06 gave a value for 43, and was 0.13 eV off on average (7% of the gap). That missed our marks, but beat predicting no change between like cases. Against 24 measured levels of transition metals placed likewise, HSE06 was 0.18 eV off on average (13% of the gap). That passed our check. Against 9 measured levels in insulators, which are less surely assigned, HSE06 gave a value for 7, and was 0.54 eV off on average (8% of the insulator's calculated gap), mostly too low. That missed our marks, but beat predicting no change between like cases. Against 36 measured valence offsets at insulators, HSE06 was 0.73 eV off on average (36% of their size), mostly too low. That missed our marks, but beat predicting no change between like cases. HSE06's isotropic hyperfine couplings were a median of 22% from 9 measured ones. That missed our marks, but beat predicting no change between like cases. On SiO₂ on relaxed Si₀.₇₅Ge₀.₂₅(001): The alloy's order has two planes of pure Si and two of half Ge in turn, which a trend with depth will follow."}, {"for": ["50%: a vacancy of Ge, 8.0 Å into the Si₀.₅Ge₀.₅ from interface 1, relaxed Si₀.₅Ge₀.₅(001) under SiO₂ (at Ge63, which was bonded to two Ge and two Si), from the valence edge of Si₀.₅Ge₀.₅"], "about": "Plane-wave PAW DFT, with waves that fade out about a cutoff of 510 eV and end at 561, the one k-point (¼, ¼, ¼) and 0.01 eV of Gaussian smearing. The meta-GGA r²SCAN and the screened hybrid HSE06 each relaxed all the atoms, at a fixed lattice. Each cell is a periodic stack of 200 to 350 atoms or so, and a charge's images are corrected for in a model of layered dielectrics. Each charge has the lowest form that a search found near that site with the charge kept at the defect. Where a level lies outside the stack's gap, one of its charges is only metastable, and may lie several eV over a form that gives its carrier to the bands. A layer's band edges are calculated apart, in the same functional on a k-mesh, and lined up by the potential at its inner atoms. They are the bulk material's, and lack a thin layer's confinement, though a monolayer's are those of the lone sheet. A crystal's have r²SCAN's shift from spin–orbit coupling, which nothing else has, and a glass's lie in the tails of its bands. Against 10 measured levels of dangling bonds at Si and SiC under SiO₂, HSE06 was 0.58 eV off on average (28% of the gap). That failed our check, as it did no better between like cases than predicting no change. On Si its +1/0 levels were on average 0.31 eV too low (28%), and its 0/−1 levels 0.13 eV too high (12%). On SiC those of a C adatom over a second-layer C, which may not be the measured centre, were 2.01 eV too high (62%). Against 46 measured levels of main-group defects in bulk crystals, placed in the middle of such stacks' channels, HSE06 gave a value for 43, and was 0.13 eV off on average (7% of the gap). That missed our marks, but beat predicting no change between like cases. Against 24 measured levels of transition metals placed likewise, HSE06 was 0.18 eV off on average (13% of the gap). That passed our check. Against 9 measured levels in insulators, which are less surely assigned, HSE06 gave a value for 7, and was 0.54 eV off on average (8% of the insulator's calculated gap), mostly too low. That missed our marks, but beat predicting no change between like cases. Against 36 measured valence offsets at insulators, HSE06 was 0.73 eV off on average (36% of their size), mostly too low. That missed our marks, but beat predicting no change between like cases. HSE06's isotropic hyperfine couplings were a median of 22% from 9 measured ones. That missed our marks, but beat predicting no change between like cases."}, {"for": ["75%: a vacancy of Ge, 8.0 Å into the Si₀.₂₅Ge₀.₇₅ from interface 1, relaxed Si₀.₂₅Ge₀.₇₅(001) under SiO₂ (at Ge63, which was bonded to three Ge and one Si), from the valence edge of Si₀.₂₅Ge₀.₇₅"], "about": "Plane-wave PAW DFT, with waves that fade out about a cutoff of 510 eV and end at 561, the one k-point (¼, ¼, ¼) and 0.01 eV of Gaussian smearing. The meta-GGA r²SCAN and the screened hybrid HSE06 each relaxed all the atoms, at a fixed lattice. Each cell is a periodic stack of 200 to 350 atoms or so, and a charge's images are corrected for in a model of layered dielectrics. Each charge has the lowest form that a search found near that site with the charge kept at the defect. Where a level lies outside the stack's gap, one of its charges is only metastable, and may lie several eV over a form that gives its carrier to the bands. A layer's band edges are calculated apart, in the same functional on a k-mesh, and lined up by the potential at its inner atoms. They are the bulk material's, and lack a thin layer's confinement, though a monolayer's are those of the lone sheet. A crystal's have r²SCAN's shift from spin–orbit coupling, which nothing else has, and a glass's lie in the tails of its bands. Against 10 measured levels of dangling bonds at Si and SiC under SiO₂, HSE06 was 0.58 eV off on average (28% of the gap). That failed our check, as it did no better between like cases than predicting no change. On Si its +1/0 levels were on average 0.31 eV too low (28%), and its 0/−1 levels 0.13 eV too high (12%). On SiC those of a C adatom over a second-layer C, which may not be the measured centre, were 2.01 eV too high (62%). Against 46 measured levels of main-group defects in bulk crystals, placed in the middle of such stacks' channels, HSE06 gave a value for 43, and was 0.13 eV off on average (7% of the gap). That missed our marks, but beat predicting no change between like cases. Against 24 measured levels of transition metals placed likewise, HSE06 was 0.18 eV off on average (13% of the gap). That passed our check. Against 9 measured levels in insulators, which are less surely assigned, HSE06 gave a value for 7, and was 0.54 eV off on average (8% of the insulator's calculated gap), mostly too low. That missed our marks, but beat predicting no change between like cases. Against 36 measured valence offsets at insulators, HSE06 was 0.73 eV off on average (36% of their size), mostly too low. That missed our marks, but beat predicting no change between like cases. HSE06's isotropic hyperfine couplings were a median of 22% from 9 measured ones. That missed our marks, but beat predicting no change between like cases. On SiO₂ on relaxed Si₀.₂₅Ge₀.₇₅(001): The alloy's order has two planes of pure Ge and two of half Ge in turn, which a trend with depth will follow."}], "members": [{"member": "25%: a vacancy of Ge, 7.9 Å into the Si₀.₇₅Ge₀.₂₅ from interface 1, relaxed Si₀.₇₅Ge₀.₂₅(001) under SiO₂ (at Ge63, which was bonded to three Si and one Ge), from the valence edge of Si₀.₇₅Ge₀.₂₅", "note": "A cell of twice the area moves HSE06's energy of charge −2 by +0.15 eV, so the values aren't converged to better than that.", "HSE06": 3.89, "HISS": 4.2, "r²SCAN": 3.82}, {"member": "50%: a vacancy of Ge, 8.0 Å into the Si₀.₅Ge₀.₅ from interface 1, relaxed Si₀.₅Ge₀.₅(001) under SiO₂ (at Ge63, which was bonded to two Ge and two Si), from the valence edge of Si₀.₅Ge₀.₅", "HSE06": 3.77, "HISS": 4.11, "r²SCAN": 3.7}, {"member": "75%: a vacancy of Ge, 8.0 Å into the Si₀.₂₅Ge₀.₇₅ from interface 1, relaxed Si₀.₂₅Ge₀.₇₅(001) under SiO₂ (at Ge63, which was bonded to three Ge and one Si), from the valence edge of Si₀.₂₅Ge₀.₇₅", "note": "A cell of twice the area moves HSE06's energy of charge +1 by +0.19 eV and −1 by +0.15 eV, so the values aren't converged to better than that.", "HSE06": 3.61, "HISS": 3.95, "r²SCAN": 3.53}], "agreement": {"margin": 0.05, "all methods": {"on_each_member's_sign": {"agree": 3, "disagree": 0}, "on_each_pair's_order": {"agree": 3, "disagree": 0}}, "HISS against HSE06": {"on_each_member's_sign": {"agree": 3, "disagree": 0}, "on_each_pair's_order": {"agree": 3, "disagree": 0}, "mean_difference": 0.33, "mean_absolute_difference_as_percent_of_the_mean_size": 8.8, "mean_absolute_difference_in_changes_between_members_as_percent_of_their_mean_size": 10.7}, "r²SCAN against HSE06": {"on_each_member's_sign": {"agree": 3, "disagree": 0}, "on_each_pair's_order": {"agree": 3, "disagree": 0}, "mean_difference": -0.0733, "mean_absolute_difference_as_percent_of_the_mean_size": 2.0, "mean_absolute_difference_in_changes_between_members_as_percent_of_their_mean_size": 3.6}}}, {"quantity": "the formation energy of charge 0, in eV, with atoms exchanged with their elements", "methods_and_checks": [{"for": ["25%: a vacancy of Ge, 7.9 Å into the Si₀.₇₅Ge₀.₂₅ from interface 1, relaxed Si₀.₇₅Ge₀.₂₅(001) under SiO₂ (at Ge63, which was bonded to three Si and one Ge), from the valence edge of Si₀.₇₅Ge₀.₂₅"], "about": "Plane-wave PAW DFT, with waves that fade out about a cutoff of 510 eV and end at 561, the one k-point (¼, ¼, ¼) and 0.01 eV of Gaussian smearing. The meta-GGA r²SCAN and the screened hybrid HSE06 each relaxed all the atoms, at a fixed lattice. Each cell is a periodic stack of 200 to 350 atoms or so, and a charge's images are corrected for in a model of layered dielectrics. Each charge has the lowest form that a search found near that site with the charge kept at the defect. Where a level lies outside the stack's gap, one of its charges is only metastable, and may lie several eV over a form that gives its carrier to the bands. A layer's band edges are calculated apart, in the same functional on a k-mesh, and lined up by the potential at its inner atoms. They are the bulk material's, and lack a thin layer's confinement, though a monolayer's are those of the lone sheet. A crystal's have r²SCAN's shift from spin–orbit coupling, which nothing else has, and a glass's lie in the tails of its bands. Against 10 measured levels of dangling bonds at Si and SiC under SiO₂, HSE06 was 0.58 eV off on average (28% of the gap). That failed our check, as it did no better between like cases than predicting no change. On Si its +1/0 levels were on average 0.31 eV too low (28%), and its 0/−1 levels 0.13 eV too high (12%). On SiC those of a C adatom over a second-layer C, which may not be the measured centre, were 2.01 eV too high (62%). Against 46 measured levels of main-group defects in bulk crystals, placed in the middle of such stacks' channels, HSE06 gave a value for 43, and was 0.13 eV off on average (7% of the gap). That missed our marks, but beat predicting no change between like cases. Against 24 measured levels of transition metals placed likewise, HSE06 was 0.18 eV off on average (13% of the gap). That passed our check. Against 9 measured levels in insulators, which are less surely assigned, HSE06 gave a value for 7, and was 0.54 eV off on average (8% of the insulator's calculated gap), mostly too low. That missed our marks, but beat predicting no change between like cases. Against 36 measured valence offsets at insulators, HSE06 was 0.73 eV off on average (36% of their size), mostly too low. That missed our marks, but beat predicting no change between like cases. HSE06's isotropic hyperfine couplings were a median of 22% from 9 measured ones. That missed our marks, but beat predicting no change between like cases. On SiO₂ on relaxed Si₀.₇₅Ge₀.₂₅(001): The alloy's order has two planes of pure Si and two of half Ge in turn, which a trend with depth will follow."}, {"for": ["50%: a vacancy of Ge, 8.0 Å into the Si₀.₅Ge₀.₅ from interface 1, relaxed Si₀.₅Ge₀.₅(001) under SiO₂ (at Ge63, which was bonded to two Ge and two Si), from the valence edge of Si₀.₅Ge₀.₅"], "about": "Plane-wave PAW DFT, with waves that fade out about a cutoff of 510 eV and end at 561, the one k-point (¼, ¼, ¼) and 0.01 eV of Gaussian smearing. The meta-GGA r²SCAN and the screened hybrid HSE06 each relaxed all the atoms, at a fixed lattice. Each cell is a periodic stack of 200 to 350 atoms or so, and a charge's images are corrected for in a model of layered dielectrics. Each charge has the lowest form that a search found near that site with the charge kept at the defect. Where a level lies outside the stack's gap, one of its charges is only metastable, and may lie several eV over a form that gives its carrier to the bands. A layer's band edges are calculated apart, in the same functional on a k-mesh, and lined up by the potential at its inner atoms. They are the bulk material's, and lack a thin layer's confinement, though a monolayer's are those of the lone sheet. A crystal's have r²SCAN's shift from spin–orbit coupling, which nothing else has, and a glass's lie in the tails of its bands. Against 10 measured levels of dangling bonds at Si and SiC under SiO₂, HSE06 was 0.58 eV off on average (28% of the gap). That failed our check, as it did no better between like cases than predicting no change. On Si its +1/0 levels were on average 0.31 eV too low (28%), and its 0/−1 levels 0.13 eV too high (12%). On SiC those of a C adatom over a second-layer C, which may not be the measured centre, were 2.01 eV too high (62%). Against 46 measured levels of main-group defects in bulk crystals, placed in the middle of such stacks' channels, HSE06 gave a value for 43, and was 0.13 eV off on average (7% of the gap). That missed our marks, but beat predicting no change between like cases. Against 24 measured levels of transition metals placed likewise, HSE06 was 0.18 eV off on average (13% of the gap). That passed our check. Against 9 measured levels in insulators, which are less surely assigned, HSE06 gave a value for 7, and was 0.54 eV off on average (8% of the insulator's calculated gap), mostly too low. That missed our marks, but beat predicting no change between like cases. Against 36 measured valence offsets at insulators, HSE06 was 0.73 eV off on average (36% of their size), mostly too low. That missed our marks, but beat predicting no change between like cases. HSE06's isotropic hyperfine couplings were a median of 22% from 9 measured ones. That missed our marks, but beat predicting no change between like cases."}, {"for": ["75%: a vacancy of Ge, 8.0 Å into the Si₀.₂₅Ge₀.₇₅ from interface 1, relaxed Si₀.₂₅Ge₀.₇₅(001) under SiO₂ (at Ge63, which was bonded to three Ge and one Si), from the valence edge of Si₀.₂₅Ge₀.₇₅"], "about": "Plane-wave PAW DFT, with waves that fade out about a cutoff of 510 eV and end at 561, the one k-point (¼, ¼, ¼) and 0.01 eV of Gaussian smearing. The meta-GGA r²SCAN and the screened hybrid HSE06 each relaxed all the atoms, at a fixed lattice. Each cell is a periodic stack of 200 to 350 atoms or so, and a charge's images are corrected for in a model of layered dielectrics. Each charge has the lowest form that a search found near that site with the charge kept at the defect. Where a level lies outside the stack's gap, one of its charges is only metastable, and may lie several eV over a form that gives its carrier to the bands. A layer's band edges are calculated apart, in the same functional on a k-mesh, and lined up by the potential at its inner atoms. They are the bulk material's, and lack a thin layer's confinement, though a monolayer's are those of the lone sheet. A crystal's have r²SCAN's shift from spin–orbit coupling, which nothing else has, and a glass's lie in the tails of its bands. Against 10 measured levels of dangling bonds at Si and SiC under SiO₂, HSE06 was 0.58 eV off on average (28% of the gap). That failed our check, as it did no better between like cases than predicting no change. On Si its +1/0 levels were on average 0.31 eV too low (28%), and its 0/−1 levels 0.13 eV too high (12%). On SiC those of a C adatom over a second-layer C, which may not be the measured centre, were 2.01 eV too high (62%). Against 46 measured levels of main-group defects in bulk crystals, placed in the middle of such stacks' channels, HSE06 gave a value for 43, and was 0.13 eV off on average (7% of the gap). That missed our marks, but beat predicting no change between like cases. Against 24 measured levels of transition metals placed likewise, HSE06 was 0.18 eV off on average (13% of the gap). That passed our check. Against 9 measured levels in insulators, which are less surely assigned, HSE06 gave a value for 7, and was 0.54 eV off on average (8% of the insulator's calculated gap), mostly too low. That missed our marks, but beat predicting no change between like cases. Against 36 measured valence offsets at insulators, HSE06 was 0.73 eV off on average (36% of their size), mostly too low. That missed our marks, but beat predicting no change between like cases. HSE06's isotropic hyperfine couplings were a median of 22% from 9 measured ones. That missed our marks, but beat predicting no change between like cases. On SiO₂ on relaxed Si₀.₂₅Ge₀.₇₅(001): The alloy's order has two planes of pure Ge and two of half Ge in turn, which a trend with depth will follow."}], "members": [{"member": "25%: a vacancy of Ge, 7.9 Å into the Si₀.₇₅Ge₀.₂₅ from interface 1, relaxed Si₀.₇₅Ge₀.₂₅(001) under SiO₂ (at Ge63, which was bonded to three Si and one Ge), from the valence edge of Si₀.₇₅Ge₀.₂₅", "note": "A cell of twice the area moves HSE06's energy of charge −2 by +0.15 eV, so the values aren't converged to better than that.", "HSE06": 3.97, "HISS": 4.56, "r²SCAN": 3.77}, {"member": "50%: a vacancy of Ge, 8.0 Å into the Si₀.₅Ge₀.₅ from interface 1, relaxed Si₀.₅Ge₀.₅(001) under SiO₂ (at Ge63, which was bonded to two Ge and two Si), from the valence edge of Si₀.₅Ge₀.₅", "HSE06": 3.58, "HISS": 4.19, "r²SCAN": 3.44}, {"member": "75%: a vacancy of Ge, 8.0 Å into the Si₀.₂₅Ge₀.₇₅ from interface 1, relaxed Si₀.₂₅Ge₀.₇₅(001) under SiO₂ (at Ge63, which was bonded to three Ge and one Si), from the valence edge of Si₀.₂₅Ge₀.₇₅", "note": "A cell of twice the area moves HSE06's energy of charge +1 by +0.19 eV and −1 by +0.15 eV, so the values aren't converged to better than that.", "HSE06": 3.5, "HISS": 4.13, "r²SCAN": 3.28}], "agreement": {"margin": 0.05, "all methods": {"on_each_member's_sign": {"agree": 3, "disagree": 0}, "on_each_pair's_order": {"agree": 3, "disagree": 0}}, "HISS against HSE06": {"on_each_member's_sign": {"agree": 3, "disagree": 0}, "on_each_pair's_order": {"agree": 3, "disagree": 0}, "mean_difference": 0.61, "mean_absolute_difference_as_percent_of_the_mean_size": 16.6, "mean_absolute_difference_in_changes_between_members_as_percent_of_their_mean_size": 8.5}, "r²SCAN against HSE06": {"on_each_member's_sign": {"agree": 3, "disagree": 0}, "on_each_pair's_order": {"agree": 3, "disagree": 0}, "mean_difference": -0.187, "mean_absolute_difference_as_percent_of_the_mean_size": 5.1, "mean_absolute_difference_in_changes_between_members_as_percent_of_their_mean_size": 17.0}}}, {"quantity": "the formation energy of charge −1, in eV, with atoms exchanged with their elements and the Fermi level at the valence edge that each member names", "methods_and_checks": [{"for": ["25%: a vacancy of Ge, 7.9 Å into the Si₀.₇₅Ge₀.₂₅ from interface 1, relaxed Si₀.₇₅Ge₀.₂₅(001) under SiO₂ (at Ge63, which was bonded to three Si and one Ge), from the valence edge of Si₀.₇₅Ge₀.₂₅"], "about": "Plane-wave PAW DFT, with waves that fade out about a cutoff of 510 eV and end at 561, the one k-point (¼, ¼, ¼) and 0.01 eV of Gaussian smearing. The meta-GGA r²SCAN and the screened hybrid HSE06 each relaxed all the atoms, at a fixed lattice. Each cell is a periodic stack of 200 to 350 atoms or so, and a charge's images are corrected for in a model of layered dielectrics. Each charge has the lowest form that a search found near that site with the charge kept at the defect. Where a level lies outside the stack's gap, one of its charges is only metastable, and may lie several eV over a form that gives its carrier to the bands. A layer's band edges are calculated apart, in the same functional on a k-mesh, and lined up by the potential at its inner atoms. They are the bulk material's, and lack a thin layer's confinement, though a monolayer's are those of the lone sheet. A crystal's have r²SCAN's shift from spin–orbit coupling, which nothing else has, and a glass's lie in the tails of its bands. Against 10 measured levels of dangling bonds at Si and SiC under SiO₂, HSE06 was 0.58 eV off on average (28% of the gap). That failed our check, as it did no better between like cases than predicting no change. On Si its +1/0 levels were on average 0.31 eV too low (28%), and its 0/−1 levels 0.13 eV too high (12%). On SiC those of a C adatom over a second-layer C, which may not be the measured centre, were 2.01 eV too high (62%). Against 46 measured levels of main-group defects in bulk crystals, placed in the middle of such stacks' channels, HSE06 gave a value for 43, and was 0.13 eV off on average (7% of the gap). That missed our marks, but beat predicting no change between like cases. Against 24 measured levels of transition metals placed likewise, HSE06 was 0.18 eV off on average (13% of the gap). That passed our check. Against 9 measured levels in insulators, which are less surely assigned, HSE06 gave a value for 7, and was 0.54 eV off on average (8% of the insulator's calculated gap), mostly too low. That missed our marks, but beat predicting no change between like cases. Against 36 measured valence offsets at insulators, HSE06 was 0.73 eV off on average (36% of their size), mostly too low. That missed our marks, but beat predicting no change between like cases. HSE06's isotropic hyperfine couplings were a median of 22% from 9 measured ones. That missed our marks, but beat predicting no change between like cases. On SiO₂ on relaxed Si₀.₇₅Ge₀.₂₅(001): The alloy's order has two planes of pure Si and two of half Ge in turn, which a trend with depth will follow."}, {"for": ["50%: a vacancy of Ge, 8.0 Å into the Si₀.₅Ge₀.₅ from interface 1, relaxed Si₀.₅Ge₀.₅(001) under SiO₂ (at Ge63, which was bonded to two Ge and two Si), from the valence edge of Si₀.₅Ge₀.₅"], "about": "Plane-wave PAW DFT, with waves that fade out about a cutoff of 510 eV and end at 561, the one k-point (¼, ¼, ¼) and 0.01 eV of Gaussian smearing. The meta-GGA r²SCAN and the screened hybrid HSE06 each relaxed all the atoms, at a fixed lattice. Each cell is a periodic stack of 200 to 350 atoms or so, and a charge's images are corrected for in a model of layered dielectrics. Each charge has the lowest form that a search found near that site with the charge kept at the defect. Where a level lies outside the stack's gap, one of its charges is only metastable, and may lie several eV over a form that gives its carrier to the bands. A layer's band edges are calculated apart, in the same functional on a k-mesh, and lined up by the potential at its inner atoms. They are the bulk material's, and lack a thin layer's confinement, though a monolayer's are those of the lone sheet. A crystal's have r²SCAN's shift from spin–orbit coupling, which nothing else has, and a glass's lie in the tails of its bands. Against 10 measured levels of dangling bonds at Si and SiC under SiO₂, HSE06 was 0.58 eV off on average (28% of the gap). That failed our check, as it did no better between like cases than predicting no change. On Si its +1/0 levels were on average 0.31 eV too low (28%), and its 0/−1 levels 0.13 eV too high (12%). On SiC those of a C adatom over a second-layer C, which may not be the measured centre, were 2.01 eV too high (62%). Against 46 measured levels of main-group defects in bulk crystals, placed in the middle of such stacks' channels, HSE06 gave a value for 43, and was 0.13 eV off on average (7% of the gap). That missed our marks, but beat predicting no change between like cases. Against 24 measured levels of transition metals placed likewise, HSE06 was 0.18 eV off on average (13% of the gap). That passed our check. Against 9 measured levels in insulators, which are less surely assigned, HSE06 gave a value for 7, and was 0.54 eV off on average (8% of the insulator's calculated gap), mostly too low. That missed our marks, but beat predicting no change between like cases. Against 36 measured valence offsets at insulators, HSE06 was 0.73 eV off on average (36% of their size), mostly too low. That missed our marks, but beat predicting no change between like cases. HSE06's isotropic hyperfine couplings were a median of 22% from 9 measured ones. That missed our marks, but beat predicting no change between like cases."}, {"for": ["75%: a vacancy of Ge, 8.0 Å into the Si₀.₂₅Ge₀.₇₅ from interface 1, relaxed Si₀.₂₅Ge₀.₇₅(001) under SiO₂ (at Ge63, which was bonded to three Ge and one Si), from the valence edge of Si₀.₂₅Ge₀.₇₅"], "about": "Plane-wave PAW DFT, with waves that fade out about a cutoff of 510 eV and end at 561, the one k-point (¼, ¼, ¼) and 0.01 eV of Gaussian smearing. The meta-GGA r²SCAN and the screened hybrid HSE06 each relaxed all the atoms, at a fixed lattice. Each cell is a periodic stack of 200 to 350 atoms or so, and a charge's images are corrected for in a model of layered dielectrics. Each charge has the lowest form that a search found near that site with the charge kept at the defect. Where a level lies outside the stack's gap, one of its charges is only metastable, and may lie several eV over a form that gives its carrier to the bands. A layer's band edges are calculated apart, in the same functional on a k-mesh, and lined up by the potential at its inner atoms. They are the bulk material's, and lack a thin layer's confinement, though a monolayer's are those of the lone sheet. A crystal's have r²SCAN's shift from spin–orbit coupling, which nothing else has, and a glass's lie in the tails of its bands. Against 10 measured levels of dangling bonds at Si and SiC under SiO₂, HSE06 was 0.58 eV off on average (28% of the gap). That failed our check, as it did no better between like cases than predicting no change. On Si its +1/0 levels were on average 0.31 eV too low (28%), and its 0/−1 levels 0.13 eV too high (12%). On SiC those of a C adatom over a second-layer C, which may not be the measured centre, were 2.01 eV too high (62%). Against 46 measured levels of main-group defects in bulk crystals, placed in the middle of such stacks' channels, HSE06 gave a value for 43, and was 0.13 eV off on average (7% of the gap). That missed our marks, but beat predicting no change between like cases. Against 24 measured levels of transition metals placed likewise, HSE06 was 0.18 eV off on average (13% of the gap). That passed our check. Against 9 measured levels in insulators, which are less surely assigned, HSE06 gave a value for 7, and was 0.54 eV off on average (8% of the insulator's calculated gap), mostly too low. That missed our marks, but beat predicting no change between like cases. Against 36 measured valence offsets at insulators, HSE06 was 0.73 eV off on average (36% of their size), mostly too low. That missed our marks, but beat predicting no change between like cases. HSE06's isotropic hyperfine couplings were a median of 22% from 9 measured ones. That missed our marks, but beat predicting no change between like cases. On SiO₂ on relaxed Si₀.₂₅Ge₀.₇₅(001): The alloy's order has two planes of pure Ge and two of half Ge in turn, which a trend with depth will follow."}], "members": [{"member": "25%: a vacancy of Ge, 7.9 Å into the Si₀.₇₅Ge₀.₂₅ from interface 1, relaxed Si₀.₇₅Ge₀.₂₅(001) under SiO₂ (at Ge63, which was bonded to three Si and one Ge), from the valence edge of Si₀.₇₅Ge₀.₂₅", "note": "A cell of twice the area moves HSE06's energy of charge −2 by +0.15 eV, so the values aren't converged to better than that.", "HSE06": 4.35, "HISS": 5.09, "r²SCAN": 3.99}, {"member": "50%: a vacancy of Ge, 8.0 Å into the Si₀.₅Ge₀.₅ from interface 1, relaxed Si₀.₅Ge₀.₅(001) under SiO₂ (at Ge63, which was bonded to two Ge and two Si), from the valence edge of Si₀.₅Ge₀.₅", "HSE06": 3.87, "HISS": 4.61, "r²SCAN": 3.54}, {"member": "75%: a vacancy of Ge, 8.0 Å into the Si₀.₂₅Ge₀.₇₅ from interface 1, relaxed Si₀.₂₅Ge₀.₇₅(001) under SiO₂ (at Ge63, which was bonded to three Ge and one Si), from the valence edge of Si₀.₂₅Ge₀.₇₅", "note": "A cell of twice the area moves HSE06's energy of charge +1 by +0.19 eV and −1 by +0.15 eV, so the values aren't converged to better than that.", "HSE06": 3.61, "HISS": 4.39, "r²SCAN": 3.28}], "agreement": {"margin": 0.05, "all methods": {"on_each_member's_sign": {"agree": 3, "disagree": 0}, "on_each_pair's_order": {"agree": 3, "disagree": 0}}, "HISS against HSE06": {"on_each_member's_sign": {"agree": 3, "disagree": 0}, "on_each_pair's_order": {"agree": 3, "disagree": 0}, "mean_difference": 0.753, "mean_absolute_difference_as_percent_of_the_mean_size": 19.1, "mean_absolute_difference_in_changes_between_members_as_percent_of_their_mean_size": 5.4}, "r²SCAN against HSE06": {"on_each_member's_sign": {"agree": 3, "disagree": 0}, "on_each_pair's_order": {"agree": 3, "disagree": 0}, "mean_difference": -0.34, "mean_absolute_difference_as_percent_of_the_mean_size": 8.6, "mean_absolute_difference_in_changes_between_members_as_percent_of_their_mean_size": 4.1}}}, {"quantity": "the formation energy of charge −2, in eV, with atoms exchanged with their elements and the Fermi level at the valence edge that each member names", "methods_and_checks": [{"for": ["25%: a vacancy of Ge, 7.9 Å into the Si₀.₇₅Ge₀.₂₅ from interface 1, relaxed Si₀.₇₅Ge₀.₂₅(001) under SiO₂ (at Ge63, which was bonded to three Si and one Ge), from the valence edge of Si₀.₇₅Ge₀.₂₅"], "about": "Plane-wave PAW DFT, with waves that fade out about a cutoff of 510 eV and end at 561, the one k-point (¼, ¼, ¼) and 0.01 eV of Gaussian smearing. The meta-GGA r²SCAN and the screened hybrid HSE06 each relaxed all the atoms, at a fixed lattice. Each cell is a periodic stack of 200 to 350 atoms or so, and a charge's images are corrected for in a model of layered dielectrics. Each charge has the lowest form that a search found near that site with the charge kept at the defect. Where a level lies outside the stack's gap, one of its charges is only metastable, and may lie several eV over a form that gives its carrier to the bands. A layer's band edges are calculated apart, in the same functional on a k-mesh, and lined up by the potential at its inner atoms. They are the bulk material's, and lack a thin layer's confinement, though a monolayer's are those of the lone sheet. A crystal's have r²SCAN's shift from spin–orbit coupling, which nothing else has, and a glass's lie in the tails of its bands. Against 10 measured levels of dangling bonds at Si and SiC under SiO₂, HSE06 was 0.58 eV off on average (28% of the gap). That failed our check, as it did no better between like cases than predicting no change. On Si its +1/0 levels were on average 0.31 eV too low (28%), and its 0/−1 levels 0.13 eV too high (12%). On SiC those of a C adatom over a second-layer C, which may not be the measured centre, were 2.01 eV too high (62%). Against 46 measured levels of main-group defects in bulk crystals, placed in the middle of such stacks' channels, HSE06 gave a value for 43, and was 0.13 eV off on average (7% of the gap). That missed our marks, but beat predicting no change between like cases. Against 24 measured levels of transition metals placed likewise, HSE06 was 0.18 eV off on average (13% of the gap). That passed our check. Against 9 measured levels in insulators, which are less surely assigned, HSE06 gave a value for 7, and was 0.54 eV off on average (8% of the insulator's calculated gap), mostly too low. That missed our marks, but beat predicting no change between like cases. Against 36 measured valence offsets at insulators, HSE06 was 0.73 eV off on average (36% of their size), mostly too low. That missed our marks, but beat predicting no change between like cases. HSE06's isotropic hyperfine couplings were a median of 22% from 9 measured ones. That missed our marks, but beat predicting no change between like cases. On SiO₂ on relaxed Si₀.₇₅Ge₀.₂₅(001): The alloy's order has two planes of pure Si and two of half Ge in turn, which a trend with depth will follow."}, {"for": ["50%: a vacancy of Ge, 8.0 Å into the Si₀.₅Ge₀.₅ from interface 1, relaxed Si₀.₅Ge₀.₅(001) under SiO₂ (at Ge63, which was bonded to two Ge and two Si), from the valence edge of Si₀.₅Ge₀.₅"], "about": "Plane-wave PAW DFT, with waves that fade out about a cutoff of 510 eV and end at 561, the one k-point (¼, ¼, ¼) and 0.01 eV of Gaussian smearing. The meta-GGA r²SCAN and the screened hybrid HSE06 each relaxed all the atoms, at a fixed lattice. Each cell is a periodic stack of 200 to 350 atoms or so, and a charge's images are corrected for in a model of layered dielectrics. Each charge has the lowest form that a search found near that site with the charge kept at the defect. Where a level lies outside the stack's gap, one of its charges is only metastable, and may lie several eV over a form that gives its carrier to the bands. A layer's band edges are calculated apart, in the same functional on a k-mesh, and lined up by the potential at its inner atoms. They are the bulk material's, and lack a thin layer's confinement, though a monolayer's are those of the lone sheet. A crystal's have r²SCAN's shift from spin–orbit coupling, which nothing else has, and a glass's lie in the tails of its bands. Against 10 measured levels of dangling bonds at Si and SiC under SiO₂, HSE06 was 0.58 eV off on average (28% of the gap). That failed our check, as it did no better between like cases than predicting no change. On Si its +1/0 levels were on average 0.31 eV too low (28%), and its 0/−1 levels 0.13 eV too high (12%). On SiC those of a C adatom over a second-layer C, which may not be the measured centre, were 2.01 eV too high (62%). Against 46 measured levels of main-group defects in bulk crystals, placed in the middle of such stacks' channels, HSE06 gave a value for 43, and was 0.13 eV off on average (7% of the gap). That missed our marks, but beat predicting no change between like cases. Against 24 measured levels of transition metals placed likewise, HSE06 was 0.18 eV off on average (13% of the gap). That passed our check. Against 9 measured levels in insulators, which are less surely assigned, HSE06 gave a value for 7, and was 0.54 eV off on average (8% of the insulator's calculated gap), mostly too low. That missed our marks, but beat predicting no change between like cases. Against 36 measured valence offsets at insulators, HSE06 was 0.73 eV off on average (36% of their size), mostly too low. That missed our marks, but beat predicting no change between like cases. HSE06's isotropic hyperfine couplings were a median of 22% from 9 measured ones. That missed our marks, but beat predicting no change between like cases."}, {"for": ["75%: a vacancy of Ge, 8.0 Å into the Si₀.₂₅Ge₀.₇₅ from interface 1, relaxed Si₀.₂₅Ge₀.₇₅(001) under SiO₂ (at Ge63, which was bonded to three Ge and one Si), from the valence edge of Si₀.₂₅Ge₀.₇₅"], "about": "Plane-wave PAW DFT, with waves that fade out about a cutoff of 510 eV and end at 561, the one k-point (¼, ¼, ¼) and 0.01 eV of Gaussian smearing. The meta-GGA r²SCAN and the screened hybrid HSE06 each relaxed all the atoms, at a fixed lattice. Each cell is a periodic stack of 200 to 350 atoms or so, and a charge's images are corrected for in a model of layered dielectrics. Each charge has the lowest form that a search found near that site with the charge kept at the defect. Where a level lies outside the stack's gap, one of its charges is only metastable, and may lie several eV over a form that gives its carrier to the bands. A layer's band edges are calculated apart, in the same functional on a k-mesh, and lined up by the potential at its inner atoms. They are the bulk material's, and lack a thin layer's confinement, though a monolayer's are those of the lone sheet. A crystal's have r²SCAN's shift from spin–orbit coupling, which nothing else has, and a glass's lie in the tails of its bands. Against 10 measured levels of dangling bonds at Si and SiC under SiO₂, HSE06 was 0.58 eV off on average (28% of the gap). That failed our check, as it did no better between like cases than predicting no change. On Si its +1/0 levels were on average 0.31 eV too low (28%), and its 0/−1 levels 0.13 eV too high (12%). On SiC those of a C adatom over a second-layer C, which may not be the measured centre, were 2.01 eV too high (62%). Against 46 measured levels of main-group defects in bulk crystals, placed in the middle of such stacks' channels, HSE06 gave a value for 43, and was 0.13 eV off on average (7% of the gap). That missed our marks, but beat predicting no change between like cases. Against 24 measured levels of transition metals placed likewise, HSE06 was 0.18 eV off on average (13% of the gap). That passed our check. Against 9 measured levels in insulators, which are less surely assigned, HSE06 gave a value for 7, and was 0.54 eV off on average (8% of the insulator's calculated gap), mostly too low. That missed our marks, but beat predicting no change between like cases. Against 36 measured valence offsets at insulators, HSE06 was 0.73 eV off on average (36% of their size), mostly too low. That missed our marks, but beat predicting no change between like cases. HSE06's isotropic hyperfine couplings were a median of 22% from 9 measured ones. That missed our marks, but beat predicting no change between like cases. On SiO₂ on relaxed Si₀.₂₅Ge₀.₇₅(001): The alloy's order has two planes of pure Ge and two of half Ge in turn, which a trend with depth will follow."}], "members": [{"member": "25%: a vacancy of Ge, 7.9 Å into the Si₀.₇₅Ge₀.₂₅ from interface 1, relaxed Si₀.₇₅Ge₀.₂₅(001) under SiO₂ (at Ge63, which was bonded to three Si and one Ge), from the valence edge of Si₀.₇₅Ge₀.₂₅", "note": "A cell of twice the area moves HSE06's energy of charge −2 by +0.15 eV, so the values aren't converged to better than that.", "HSE06": 5.16, "HISS": 6.27, "r²SCAN": 4.59}, {"member": "50%: a vacancy of Ge, 8.0 Å into the Si₀.₅Ge₀.₅ from interface 1, relaxed Si₀.₅Ge₀.₅(001) under SiO₂ (at Ge63, which was bonded to two Ge and two Si), from the valence edge of Si₀.₅Ge₀.₅", "HSE06": 4.59, "HISS": 5.66, "r²SCAN": 4.06}, {"member": "75%: a vacancy of Ge, 8.0 Å into the Si₀.₂₅Ge₀.₇₅ from interface 1, relaxed Si₀.₂₅Ge₀.₇₅(001) under SiO₂ (at Ge63, which was bonded to three Ge and one Si), from the valence edge of Si₀.₂₅Ge₀.₇₅", "note": "A cell of twice the area moves HSE06's energy of charge +1 by +0.19 eV and −1 by +0.15 eV, so the values aren't converged to better than that.", "HSE06": 4.11, "HISS": 5.18, "r²SCAN": 3.59}], "agreement": {"margin": 0.05, "all methods": {"on_each_member's_sign": {"agree": 3, "disagree": 0}, "on_each_pair's_order": {"agree": 3, "disagree": 0}}, "HISS against HSE06": {"on_each_member's_sign": {"agree": 3, "disagree": 0}, "on_each_pair's_order": {"agree": 3, "disagree": 0}, "mean_difference": 1.08, "mean_absolute_difference_as_percent_of_the_mean_size": 23.4, "mean_absolute_difference_in_changes_between_members_as_percent_of_their_mean_size": 3.8}, "r²SCAN against HSE06": {"on_each_member's_sign": {"agree": 3, "disagree": 0}, "on_each_pair's_order": {"agree": 3, "disagree": 0}, "mean_difference": -0.54, "mean_absolute_difference_as_percent_of_the_mean_size": 11.7, "mean_absolute_difference_in_changes_between_members_as_percent_of_their_mean_size": 4.8}}}, {"quantity": "the formation energy of charge −3, in eV, with atoms exchanged with their elements and the Fermi level at the valence edge that each member names", "methods_and_checks": [{"for": ["25%: a vacancy of Ge, 7.9 Å into the Si₀.₇₅Ge₀.₂₅ from interface 1, relaxed Si₀.₇₅Ge₀.₂₅(001) under SiO₂ (at Ge63, which was bonded to three Si and one Ge), from the valence edge of Si₀.₇₅Ge₀.₂₅"], "about": "Plane-wave PAW DFT, with waves that fade out about a cutoff of 510 eV and end at 561, the one k-point (¼, ¼, ¼) and 0.01 eV of Gaussian smearing. The meta-GGA r²SCAN and the screened hybrid HSE06 each relaxed all the atoms, at a fixed lattice. Each cell is a periodic stack of 200 to 350 atoms or so, and a charge's images are corrected for in a model of layered dielectrics. Each charge has the lowest form that a search found near that site with the charge kept at the defect. Where a level lies outside the stack's gap, one of its charges is only metastable, and may lie several eV over a form that gives its carrier to the bands. A layer's band edges are calculated apart, in the same functional on a k-mesh, and lined up by the potential at its inner atoms. They are the bulk material's, and lack a thin layer's confinement, though a monolayer's are those of the lone sheet. A crystal's have r²SCAN's shift from spin–orbit coupling, which nothing else has, and a glass's lie in the tails of its bands. Against 10 measured levels of dangling bonds at Si and SiC under SiO₂, HSE06 was 0.58 eV off on average (28% of the gap). That failed our check, as it did no better between like cases than predicting no change. On Si its +1/0 levels were on average 0.31 eV too low (28%), and its 0/−1 levels 0.13 eV too high (12%). On SiC those of a C adatom over a second-layer C, which may not be the measured centre, were 2.01 eV too high (62%). Against 46 measured levels of main-group defects in bulk crystals, placed in the middle of such stacks' channels, HSE06 gave a value for 43, and was 0.13 eV off on average (7% of the gap). That missed our marks, but beat predicting no change between like cases. Against 24 measured levels of transition metals placed likewise, HSE06 was 0.18 eV off on average (13% of the gap). That passed our check. Against 9 measured levels in insulators, which are less surely assigned, HSE06 gave a value for 7, and was 0.54 eV off on average (8% of the insulator's calculated gap), mostly too low. That missed our marks, but beat predicting no change between like cases. Against 36 measured valence offsets at insulators, HSE06 was 0.73 eV off on average (36% of their size), mostly too low. That missed our marks, but beat predicting no change between like cases. HSE06's isotropic hyperfine couplings were a median of 22% from 9 measured ones. That missed our marks, but beat predicting no change between like cases. On SiO₂ on relaxed Si₀.₇₅Ge₀.₂₅(001): The alloy's order has two planes of pure Si and two of half Ge in turn, which a trend with depth will follow."}, {"for": ["50%: a vacancy of Ge, 8.0 Å into the Si₀.₅Ge₀.₅ from interface 1, relaxed Si₀.₅Ge₀.₅(001) under SiO₂ (at Ge63, which was bonded to two Ge and two Si), from the valence edge of Si₀.₅Ge₀.₅"], "about": "Plane-wave PAW DFT, with waves that fade out about a cutoff of 510 eV and end at 561, the one k-point (¼, ¼, ¼) and 0.01 eV of Gaussian smearing. The meta-GGA r²SCAN and the screened hybrid HSE06 each relaxed all the atoms, at a fixed lattice. Each cell is a periodic stack of 200 to 350 atoms or so, and a charge's images are corrected for in a model of layered dielectrics. Each charge has the lowest form that a search found near that site with the charge kept at the defect. Where a level lies outside the stack's gap, one of its charges is only metastable, and may lie several eV over a form that gives its carrier to the bands. A layer's band edges are calculated apart, in the same functional on a k-mesh, and lined up by the potential at its inner atoms. They are the bulk material's, and lack a thin layer's confinement, though a monolayer's are those of the lone sheet. A crystal's have r²SCAN's shift from spin–orbit coupling, which nothing else has, and a glass's lie in the tails of its bands. Against 10 measured levels of dangling bonds at Si and SiC under SiO₂, HSE06 was 0.58 eV off on average (28% of the gap). That failed our check, as it did no better between like cases than predicting no change. On Si its +1/0 levels were on average 0.31 eV too low (28%), and its 0/−1 levels 0.13 eV too high (12%). On SiC those of a C adatom over a second-layer C, which may not be the measured centre, were 2.01 eV too high (62%). Against 46 measured levels of main-group defects in bulk crystals, placed in the middle of such stacks' channels, HSE06 gave a value for 43, and was 0.13 eV off on average (7% of the gap). That missed our marks, but beat predicting no change between like cases. Against 24 measured levels of transition metals placed likewise, HSE06 was 0.18 eV off on average (13% of the gap). That passed our check. Against 9 measured levels in insulators, which are less surely assigned, HSE06 gave a value for 7, and was 0.54 eV off on average (8% of the insulator's calculated gap), mostly too low. That missed our marks, but beat predicting no change between like cases. Against 36 measured valence offsets at insulators, HSE06 was 0.73 eV off on average (36% of their size), mostly too low. That missed our marks, but beat predicting no change between like cases. HSE06's isotropic hyperfine couplings were a median of 22% from 9 measured ones. That missed our marks, but beat predicting no change between like cases."}, {"for": ["75%: a vacancy of Ge, 8.0 Å into the Si₀.₂₅Ge₀.₇₅ from interface 1, relaxed Si₀.₂₅Ge₀.₇₅(001) under SiO₂ (at Ge63, which was bonded to three Ge and one Si), from the valence edge of Si₀.₂₅Ge₀.₇₅"], "about": "Plane-wave PAW DFT, with waves that fade out about a cutoff of 510 eV and end at 561, the one k-point (¼, ¼, ¼) and 0.01 eV of Gaussian smearing. The meta-GGA r²SCAN and the screened hybrid HSE06 each relaxed all the atoms, at a fixed lattice. Each cell is a periodic stack of 200 to 350 atoms or so, and a charge's images are corrected for in a model of layered dielectrics. Each charge has the lowest form that a search found near that site with the charge kept at the defect. Where a level lies outside the stack's gap, one of its charges is only metastable, and may lie several eV over a form that gives its carrier to the bands. A layer's band edges are calculated apart, in the same functional on a k-mesh, and lined up by the potential at its inner atoms. They are the bulk material's, and lack a thin layer's confinement, though a monolayer's are those of the lone sheet. A crystal's have r²SCAN's shift from spin–orbit coupling, which nothing else has, and a glass's lie in the tails of its bands. Against 10 measured levels of dangling bonds at Si and SiC under SiO₂, HSE06 was 0.58 eV off on average (28% of the gap). That failed our check, as it did no better between like cases than predicting no change. On Si its +1/0 levels were on average 0.31 eV too low (28%), and its 0/−1 levels 0.13 eV too high (12%). On SiC those of a C adatom over a second-layer C, which may not be the measured centre, were 2.01 eV too high (62%). Against 46 measured levels of main-group defects in bulk crystals, placed in the middle of such stacks' channels, HSE06 gave a value for 43, and was 0.13 eV off on average (7% of the gap). That missed our marks, but beat predicting no change between like cases. Against 24 measured levels of transition metals placed likewise, HSE06 was 0.18 eV off on average (13% of the gap). That passed our check. Against 9 measured levels in insulators, which are less surely assigned, HSE06 gave a value for 7, and was 0.54 eV off on average (8% of the insulator's calculated gap), mostly too low. That missed our marks, but beat predicting no change between like cases. Against 36 measured valence offsets at insulators, HSE06 was 0.73 eV off on average (36% of their size), mostly too low. That missed our marks, but beat predicting no change between like cases. HSE06's isotropic hyperfine couplings were a median of 22% from 9 measured ones. That missed our marks, but beat predicting no change between like cases. On SiO₂ on relaxed Si₀.₂₅Ge₀.₇₅(001): The alloy's order has two planes of pure Ge and two of half Ge in turn, which a trend with depth will follow."}], "members": [{"member": "25%: a vacancy of Ge, 7.9 Å into the Si₀.₇₅Ge₀.₂₅ from interface 1, relaxed Si₀.₇₅Ge₀.₂₅(001) under SiO₂ (at Ge63, which was bonded to three Si and one Ge), from the valence edge of Si₀.₇₅Ge₀.₂₅", "note": "A cell of twice the area moves HSE06's energy of charge −2 by +0.15 eV, so the values aren't converged to better than that.", "HSE06": 6.54, "HISS": 7.9, "r²SCAN": 5.68}, {"member": "50%: a vacancy of Ge, 8.0 Å into the Si₀.₅Ge₀.₅ from interface 1, relaxed Si₀.₅Ge₀.₅(001) under SiO₂ (at Ge63, which was bonded to two Ge and two Si), from the valence edge of Si₀.₅Ge₀.₅", "HSE06": 5.67, "HISS": 7.03, "r²SCAN": 4.87}, {"member": "75%: a vacancy of Ge, 8.0 Å into the Si₀.₂₅Ge₀.₇₅ from interface 1, relaxed Si₀.₂₅Ge₀.₇₅(001) under SiO₂ (at Ge63, which was bonded to three Ge and one Si), from the valence edge of Si₀.₂₅Ge₀.₇₅", "note": "A cell of twice the area moves HSE06's energy of charge +1 by +0.19 eV and −1 by +0.15 eV, so the values aren't converged to better than that.", "HSE06": 5.03, "HISS": 6.34, "r²SCAN": 4.27}], "agreement": {"margin": 0.05, "all methods": {"on_each_member's_sign": {"agree": 3, "disagree": 0}, "on_each_pair's_order": {"agree": 3, "disagree": 0}}, "HISS against HSE06": {"on_each_member's_sign": {"agree": 3, "disagree": 0}, "on_each_pair's_order": {"agree": 3, "disagree": 0}, "mean_difference": 1.34, "mean_absolute_difference_as_percent_of_the_mean_size": 23.4, "mean_absolute_difference_in_changes_between_members_as_percent_of_their_mean_size": 3.3}, "r²SCAN against HSE06": {"on_each_member's_sign": {"agree": 3, "disagree": 0}, "on_each_pair's_order": {"agree": 3, "disagree": 0}, "mean_difference": -0.807, "mean_absolute_difference_as_percent_of_the_mean_size": 14.0, "mean_absolute_difference_in_changes_between_members_as_percent_of_their_mean_size": 6.6}}}, {"quantity": "the level −3/−4, in eV over the valence edge that each member names", "methods_and_checks": [{"for": ["50%: a vacancy of Ge, 8.0 Å into the Si₀.₅Ge₀.₅ from interface 1, relaxed Si₀.₅Ge₀.₅(001) under SiO₂ (at Ge63, which was bonded to two Ge and two Si), from the valence edge of Si₀.₅Ge₀.₅"], "about": "Plane-wave PAW DFT, with waves that fade out about a cutoff of 510 eV and end at 561, the one k-point (¼, ¼, ¼) and 0.01 eV of Gaussian smearing. The meta-GGA r²SCAN and the screened hybrid HSE06 each relaxed all the atoms, at a fixed lattice. Each cell is a periodic stack of 200 to 350 atoms or so, and a charge's images are corrected for in a model of layered dielectrics. Each charge has the lowest form that a search found near that site with the charge kept at the defect. Where a level lies outside the stack's gap, one of its charges is only metastable, and may lie several eV over a form that gives its carrier to the bands. A layer's band edges are calculated apart, in the same functional on a k-mesh, and lined up by the potential at its inner atoms. They are the bulk material's, and lack a thin layer's confinement, though a monolayer's are those of the lone sheet. A crystal's have r²SCAN's shift from spin–orbit coupling, which nothing else has, and a glass's lie in the tails of its bands. Against 10 measured levels of dangling bonds at Si and SiC under SiO₂, HSE06 was 0.58 eV off on average (28% of the gap). That failed our check, as it did no better between like cases than predicting no change. On Si its +1/0 levels were on average 0.31 eV too low (28%), and its 0/−1 levels 0.13 eV too high (12%). On SiC those of a C adatom over a second-layer C, which may not be the measured centre, were 2.01 eV too high (62%). Against 46 measured levels of main-group defects in bulk crystals, placed in the middle of such stacks' channels, HSE06 gave a value for 43, and was 0.13 eV off on average (7% of the gap). That missed our marks, but beat predicting no change between like cases. Against 24 measured levels of transition metals placed likewise, HSE06 was 0.18 eV off on average (13% of the gap). That passed our check. Against 9 measured levels in insulators, which are less surely assigned, HSE06 gave a value for 7, and was 0.54 eV off on average (8% of the insulator's calculated gap), mostly too low. That missed our marks, but beat predicting no change between like cases. Against 36 measured valence offsets at insulators, HSE06 was 0.73 eV off on average (36% of their size), mostly too low. That missed our marks, but beat predicting no change between like cases. HSE06's isotropic hyperfine couplings were a median of 22% from 9 measured ones. That missed our marks, but beat predicting no change between like cases."}, {"for": ["75%: a vacancy of Ge, 8.0 Å into the Si₀.₂₅Ge₀.₇₅ from interface 1, relaxed Si₀.₂₅Ge₀.₇₅(001) under SiO₂ (at Ge63, which was bonded to three Ge and one Si), from the valence edge of Si₀.₂₅Ge₀.₇₅"], "about": "Plane-wave PAW DFT, with waves that fade out about a cutoff of 510 eV and end at 561, the one k-point (¼, ¼, ¼) and 0.01 eV of Gaussian smearing. The meta-GGA r²SCAN and the screened hybrid HSE06 each relaxed all the atoms, at a fixed lattice. Each cell is a periodic stack of 200 to 350 atoms or so, and a charge's images are corrected for in a model of layered dielectrics. Each charge has the lowest form that a search found near that site with the charge kept at the defect. Where a level lies outside the stack's gap, one of its charges is only metastable, and may lie several eV over a form that gives its carrier to the bands. A layer's band edges are calculated apart, in the same functional on a k-mesh, and lined up by the potential at its inner atoms. They are the bulk material's, and lack a thin layer's confinement, though a monolayer's are those of the lone sheet. A crystal's have r²SCAN's shift from spin–orbit coupling, which nothing else has, and a glass's lie in the tails of its bands. Against 10 measured levels of dangling bonds at Si and SiC under SiO₂, HSE06 was 0.58 eV off on average (28% of the gap). That failed our check, as it did no better between like cases than predicting no change. On Si its +1/0 levels were on average 0.31 eV too low (28%), and its 0/−1 levels 0.13 eV too high (12%). On SiC those of a C adatom over a second-layer C, which may not be the measured centre, were 2.01 eV too high (62%). Against 46 measured levels of main-group defects in bulk crystals, placed in the middle of such stacks' channels, HSE06 gave a value for 43, and was 0.13 eV off on average (7% of the gap). That missed our marks, but beat predicting no change between like cases. Against 24 measured levels of transition metals placed likewise, HSE06 was 0.18 eV off on average (13% of the gap). That passed our check. Against 9 measured levels in insulators, which are less surely assigned, HSE06 gave a value for 7, and was 0.54 eV off on average (8% of the insulator's calculated gap), mostly too low. That missed our marks, but beat predicting no change between like cases. Against 36 measured valence offsets at insulators, HSE06 was 0.73 eV off on average (36% of their size), mostly too low. That missed our marks, but beat predicting no change between like cases. HSE06's isotropic hyperfine couplings were a median of 22% from 9 measured ones. That missed our marks, but beat predicting no change between like cases. On SiO₂ on relaxed Si₀.₂₅Ge₀.₇₅(001): The alloy's order has two planes of pure Ge and two of half Ge in turn, which a trend with depth will follow."}], "members": [{"member": "50%: a vacancy of Ge, 8.0 Å into the Si₀.₅Ge₀.₅ from interface 1, relaxed Si₀.₅Ge₀.₅(001) under SiO₂ (at Ge63, which was bonded to two Ge and two Si), from the valence edge of Si₀.₅Ge₀.₅", "HSE06": 1.3, "HISS": 1.65, "TASK": 1.35, "r²SCAN": 1.08}, {"member": "75%: a vacancy of Ge, 8.0 Å into the Si₀.₂₅Ge₀.₇₅ from interface 1, relaxed Si₀.₂₅Ge₀.₇₅(001) under SiO₂ (at Ge63, which was bonded to three Ge and one Si), from the valence edge of Si₀.₂₅Ge₀.₇₅", "note": "A cell of twice the area moves HSE06's energy of charge +1 by +0.19 eV and −1 by +0.15 eV, so the values aren't converged to better than that.", "HSE06": 1.09, "HISS": 1.41, "TASK": 1.12, "r²SCAN": 0.89}], "agreement": {"margin": 0.05, "HISS against HSE06": {"on_each_member's_sign": {"agree": 2, "disagree": 0}, "on_each_pair's_order": {"agree": 1, "disagree": 0}, "mean_difference": 0.335, "mean_absolute_difference_as_percent_of_the_mean_size": 28.0, "mean_absolute_difference_in_changes_between_members_as_percent_of_their_mean_size": 14.3}, "TASK against HSE06": {"on_each_member's_sign": {"agree": 2, "disagree": 0}, "on_each_pair's_order": {"agree": 1, "disagree": 0}, "mean_difference": 0.04, "mean_absolute_difference_as_percent_of_the_mean_size": 3.3, "mean_absolute_difference_in_changes_between_members_as_percent_of_their_mean_size": 9.5}, "r²SCAN against HSE06": {"on_each_member's_sign": {"agree": 2, "disagree": 0}, "on_each_pair's_order": {"agree": 1, "disagree": 0}, "mean_difference": -0.21, "mean_absolute_difference_as_percent_of_the_mean_size": 17.6, "mean_absolute_difference_in_changes_between_members_as_percent_of_their_mean_size": 9.5}}}, {"quantity": "the formation energy of charge −4, in eV, with atoms exchanged with their elements and the Fermi level at the valence edge that each member names", "methods_and_checks": [{"for": ["50%: a vacancy of Ge, 8.0 Å into the Si₀.₅Ge₀.₅ from interface 1, relaxed Si₀.₅Ge₀.₅(001) under SiO₂ (at Ge63, which was bonded to two Ge and two Si), from the valence edge of Si₀.₅Ge₀.₅"], "about": "Plane-wave PAW DFT, with waves that fade out about a cutoff of 510 eV and end at 561, the one k-point (¼, ¼, ¼) and 0.01 eV of Gaussian smearing. The meta-GGA r²SCAN and the screened hybrid HSE06 each relaxed all the atoms, at a fixed lattice. Each cell is a periodic stack of 200 to 350 atoms or so, and a charge's images are corrected for in a model of layered dielectrics. Each charge has the lowest form that a search found near that site with the charge kept at the defect. Where a level lies outside the stack's gap, one of its charges is only metastable, and may lie several eV over a form that gives its carrier to the bands. A layer's band edges are calculated apart, in the same functional on a k-mesh, and lined up by the potential at its inner atoms. They are the bulk material's, and lack a thin layer's confinement, though a monolayer's are those of the lone sheet. A crystal's have r²SCAN's shift from spin–orbit coupling, which nothing else has, and a glass's lie in the tails of its bands. Against 10 measured levels of dangling bonds at Si and SiC under SiO₂, HSE06 was 0.58 eV off on average (28% of the gap). That failed our check, as it did no better between like cases than predicting no change. On Si its +1/0 levels were on average 0.31 eV too low (28%), and its 0/−1 levels 0.13 eV too high (12%). On SiC those of a C adatom over a second-layer C, which may not be the measured centre, were 2.01 eV too high (62%). Against 46 measured levels of main-group defects in bulk crystals, placed in the middle of such stacks' channels, HSE06 gave a value for 43, and was 0.13 eV off on average (7% of the gap). That missed our marks, but beat predicting no change between like cases. Against 24 measured levels of transition metals placed likewise, HSE06 was 0.18 eV off on average (13% of the gap). That passed our check. Against 9 measured levels in insulators, which are less surely assigned, HSE06 gave a value for 7, and was 0.54 eV off on average (8% of the insulator's calculated gap), mostly too low. That missed our marks, but beat predicting no change between like cases. Against 36 measured valence offsets at insulators, HSE06 was 0.73 eV off on average (36% of their size), mostly too low. That missed our marks, but beat predicting no change between like cases. HSE06's isotropic hyperfine couplings were a median of 22% from 9 measured ones. That missed our marks, but beat predicting no change between like cases."}, {"for": ["75%: a vacancy of Ge, 8.0 Å into the Si₀.₂₅Ge₀.₇₅ from interface 1, relaxed Si₀.₂₅Ge₀.₇₅(001) under SiO₂ (at Ge63, which was bonded to three Ge and one Si), from the valence edge of Si₀.₂₅Ge₀.₇₅"], "about": "Plane-wave PAW DFT, with waves that fade out about a cutoff of 510 eV and end at 561, the one k-point (¼, ¼, ¼) and 0.01 eV of Gaussian smearing. The meta-GGA r²SCAN and the screened hybrid HSE06 each relaxed all the atoms, at a fixed lattice. Each cell is a periodic stack of 200 to 350 atoms or so, and a charge's images are corrected for in a model of layered dielectrics. Each charge has the lowest form that a search found near that site with the charge kept at the defect. Where a level lies outside the stack's gap, one of its charges is only metastable, and may lie several eV over a form that gives its carrier to the bands. A layer's band edges are calculated apart, in the same functional on a k-mesh, and lined up by the potential at its inner atoms. They are the bulk material's, and lack a thin layer's confinement, though a monolayer's are those of the lone sheet. A crystal's have r²SCAN's shift from spin–orbit coupling, which nothing else has, and a glass's lie in the tails of its bands. Against 10 measured levels of dangling bonds at Si and SiC under SiO₂, HSE06 was 0.58 eV off on average (28% of the gap). That failed our check, as it did no better between like cases than predicting no change. On Si its +1/0 levels were on average 0.31 eV too low (28%), and its 0/−1 levels 0.13 eV too high (12%). On SiC those of a C adatom over a second-layer C, which may not be the measured centre, were 2.01 eV too high (62%). Against 46 measured levels of main-group defects in bulk crystals, placed in the middle of such stacks' channels, HSE06 gave a value for 43, and was 0.13 eV off on average (7% of the gap). That missed our marks, but beat predicting no change between like cases. Against 24 measured levels of transition metals placed likewise, HSE06 was 0.18 eV off on average (13% of the gap). That passed our check. Against 9 measured levels in insulators, which are less surely assigned, HSE06 gave a value for 7, and was 0.54 eV off on average (8% of the insulator's calculated gap), mostly too low. That missed our marks, but beat predicting no change between like cases. Against 36 measured valence offsets at insulators, HSE06 was 0.73 eV off on average (36% of their size), mostly too low. That missed our marks, but beat predicting no change between like cases. HSE06's isotropic hyperfine couplings were a median of 22% from 9 measured ones. That missed our marks, but beat predicting no change between like cases. On SiO₂ on relaxed Si₀.₂₅Ge₀.₇₅(001): The alloy's order has two planes of pure Ge and two of half Ge in turn, which a trend with depth will follow."}], "members": [{"member": "50%: a vacancy of Ge, 8.0 Å into the Si₀.₅Ge₀.₅ from interface 1, relaxed Si₀.₅Ge₀.₅(001) under SiO₂ (at Ge63, which was bonded to two Ge and two Si), from the valence edge of Si₀.₅Ge₀.₅", "HSE06": 6.98, "HISS": 8.67, "r²SCAN": 5.96}, {"member": "75%: a vacancy of Ge, 8.0 Å into the Si₀.₂₅Ge₀.₇₅ from interface 1, relaxed Si₀.₂₅Ge₀.₇₅(001) under SiO₂ (at Ge63, which was bonded to three Ge and one Si), from the valence edge of Si₀.₂₅Ge₀.₇₅", "note": "A cell of twice the area moves HSE06's energy of charge +1 by +0.19 eV and −1 by +0.15 eV, so the values aren't converged to better than that.", "HSE06": 6.12, "HISS": 7.75, "r²SCAN": 5.16}], "agreement": {"margin": 0.05, "all methods": {"on_each_member's_sign": {"agree": 2, "disagree": 0}, "on_each_pair's_order": {"agree": 1, "disagree": 0}}, "HISS against HSE06": {"on_each_member's_sign": {"agree": 2, "disagree": 0}, "on_each_pair's_order": {"agree": 1, "disagree": 0}, "mean_difference": 1.66, "mean_absolute_difference_as_percent_of_the_mean_size": 25.3, "mean_absolute_difference_in_changes_between_members_as_percent_of_their_mean_size": 7.0}, "r²SCAN against HSE06": {"on_each_member's_sign": {"agree": 2, "disagree": 0}, "on_each_pair's_order": {"agree": 1, "disagree": 0}, "mean_difference": -0.99, "mean_absolute_difference_as_percent_of_the_mean_size": 15.1, "mean_absolute_difference_in_changes_between_members_as_percent_of_their_mean_size": 7.0}}}]}